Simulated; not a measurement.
{"material": "Mn in Rh at 550 K", "family": "solutes at the grain boundaries of liners, plugs and other chip metals", "design": {"metal": "Rh", "solute": "Mn", "kelvin": 550}, "subject": "A solute's segregation to high-angle grain boundaries of a metal", "method": "The DFT code: r²SCAN with PAW at 420 eV and Gaussian smearing of 0.2 eV, extrapolated to none, with spin where the host is Co, and a starting spin on solutes that may keep one. One solute lies in a crystal of 96 to 128 atoms, or at one of three high-angle boundaries in a periodic bicrystal of 80 to 112. The learned potential PET-OMat (or PET-MAD, for Ti, and for O and F in Co, Mo and W) picks up to four sites at each, and DFT relaxes them. The boundaries' widths, the harmonic vibrations and the thermal expansion come from such a potential. White and Coghlan's isotherm combines the sites. Each energy is corrected, from DFT's stress, for the strain that the cell would release if the grain could swell or the boundary widen. The boundary's stiffness is the potential's.", "check_against_measurements": {"summary": "No usable free energy of one solute was found measured in any of these metals, so the checks are on others. On fourteen pairs in Cu, Ni, Al, Pt and Nb, the change between two solutes was 0.28 eV off, against 0.46 for predicting no change, and on ten in Fe it was 0.55 against 0.35, mostly since P and S were 1.1 and 0.7 eV too strong, with nearly every large change in the right direction. The measured values were about 0.6 of ours, so the error grows with the strength. Four pairs in hcp metals were checked, which is too few for a verdict. Ca and Y in Mg (−0.37 and −0.25 eV) were near the −0.32 and −0.27 that we derived from single boundaries' profiles (Mouhib 2024, whose own value from the peak is about −0.16, and Robson 2016). Co and Cr in Zr were too strong by 1.2 and 0.5 eV, against tracer diffusion's −0.07 and 0 (Corvalán Moya 2007), and the cause is unchecked. In an as-grown Ru film, which needn't be at equilibrium, one impurity that segregates in our calculation wasn't enriched at the boundaries (Wang and co-workers). Nothing checks the deepest site or the added volume, and the clean boundaries' energies, which the reports print, failed a check against hot metals, by threefold in W and Mo.", "properties": {"free energy of segregation to the boundaries": {"bar": "unchecked", "least_change_taken_as_resolved": "0.7 eV"}}, "failed": {"a clean boundary's energy": "an error in a change of 0.60 in the logarithm, against a bar of 0.30 and 0.50 for predicting no change"}}, "limits": "Three ordered boundaries stand for a polycrystal's. The sites fill independently, so solutes neither attract nor repel one another, beyond their own images 5 to 10 Å away. Whether the solute would dissolve or precipitate isn't tested. A site is set aside if the boundary rebuilds around it and stays so without the solute. In the small cell one grain can slide about 1 Å towards a solute. Such sites are kept, and their number is rough. A solute with no preference comes out near −0.05 eV, since the sites that are counted can make several monolayers. The boundaries in Ti, hcp Co and Au include twins or other boundaries of low energy, since some that are more general rebuild in the potential. r²SCAN in the DFT code gives hcp Co a fault of −75 mJ/m², against a measured 27 (Korner 1983), and magnetises Pd, which is held nonmagnetic here. The causes are unchecked. A solute with spin starts from one state in each cell, and no lower one is sought. In test cells of non-magnetic metals, of which only Cu's had a grain boundary, other starts lowered none by more than 0.13 eV, except Co in Au (0.7 eV). At the twist boundaries of Ti and hcp Co, the k-mesh lacks some of the cell's symmetry along its long axis, which the DFT code may warn of. The effect wasn't measured.", "values": [{"property": "volume that one dissolved atom adds", "value": 0.008, "unit": "Å³"}, {"property": "free energy of segregation to the boundaries", "value": -0.131, "unit": "eV"}, {"property": "segregation energy at the deepest site that was calculated", "value": -0.146, "unit": "eV"}], "free_energy_of_segregation_eV_by_kelvin": {"400": -0.119, "500": -0.127, "600": -0.135, "700": -0.143, "800": -0.152, "900": -0.161}, "report": "Rh is fcc here, with a = 3.800 Å and a bulk modulus of 282 GPa.\nIn the grain, Mn (in place of one Rh, 12 neighbours at 2.68 Å and the next at 3.79, +3.7 µB) changes the volume by +0.01 Å³, or +0% of one Rh atom's. The learned potential PET-OMat relaxed that cell, and r²SCAN relaxed it further.\nThe energy to move one Mn from the grain to each site, without vibrations, so that a negative one attracts it. The learned potential PET-OMat picked and first relaxed these sites, and r²SCAN in the DFT code relaxed them further wherever its forces asked for that. A site's number names a place in that clean boundary, and is the same for every solute in this metal. Its count can take in other sites that are nearly alike.\n  Σ5(210) tilt, clean 1.48 J/m² at 0 K:\n    -0.15 eV, counted as 6.2 sites/nm² (in place of one Rh, 0.1 Å from site 1, with like sites only 2.37 Å apart, 10 neighbours at 2.35–2.86 Å and the next at 3.65, +3.5 µB)\n    -0.14 eV, counted as 6.2 sites/nm² (in place of one Rh, 0.0 Å from site 4, 12 neighbours at 2.57–2.84 Å and the next at 3.70, +3.7 µB)\n    -0.08 eV, counted as 6.2 sites/nm² (in place of one Rh, 0.1 Å from site 1, with like sites only 2.37 Å apart, 10 neighbours at 2.35–2.86 Å and the next at 3.62, +3.5 µB)\n    +0.64 eV, counted as 6.2 sites/nm² (interstitial, 11 neighbours at 2.32–3.18 Å and the next at 3.73, +3.1 µB)\n  Σ9(221) tilt, clean 1.19 J/m² at 0 K:\n    -0.07 eV, counted as 9.2 sites/nm² (in place of one Rh, 0.1 Å from site 2, with like sites only 2.69 Å apart, 10 neighbours at 2.48–2.78 Å and the next at 3.22, +3.7 µB)\n    -0.06 eV, counted as 18.5 sites/nm² (in place of one Rh, 0.0 Å from site 5, with like sites only 2.69 Å apart, 12 neighbours at 2.61–2.70 Å and the next at 3.75, +3.6 µB)\n    -0.02 eV, counted as 9.2 sites/nm² (in place of one Rh, 0.0 Å from site 4, with like sites only 2.69 Å apart, 11 neighbours at 2.63–2.73 Å and the next at 3.69, +3.7 µB)\n  Σ5(100) twist, clean 1.22 J/m² at 0 K:\n    -0.08 eV, counted as 22.2 sites/nm² (in place of one Rh, 0.0 Å from site 1, with like sites only 2.46 Å apart, 10 neighbours at 2.44–2.74 Å and the next at 3.39, +3.6 µB)\n    -0.07 eV, counted as 22.2 sites/nm² (in place of one Rh, 0.0 Å from site 3, with like sites only 2.67 Å apart, 12 neighbours at 2.63–2.80 Å and the next at 3.74, +3.7 µB)\n    +0.07 eV, counted as 2.8 sites/nm² (in place of one Rh, 0.0 Å from site 4, 12 neighbours at 2.67–2.69 Å and the next at 3.78, +3.7 µB)\nTo the three boundaries together, at 550 K and a quarter of a monolayer, the free energy of segregation is -0.13 eV. It would be -0.12 without the vibrations and thermal expansion, which are the learned potential's, on the structures that it relaxed.", "cells": [{"cell": "clean grain", "k_mesh": [6, 6, 6], "energy_eV": -692849.3279165209, "stress_GPa": [[-0.2297, 0.0, -0.0], [0.0, -0.2297, 0.0], [-0.0, 0.0, -0.2297]], "total_site_moment_bohr_magnetons": 0.0, "start_made_by": "the ideal lattice", "start_angstrom": {"symbols": ["Rh", "Rh", "Rh", "Rh", "Rh", "Rh", "Rh", "Rh", "Rh", "Rh", "Rh", "Rh", "Rh", "Rh", "Rh", "Rh", "Rh", "Rh", "Rh", "Rh", "Rh", "Rh", "Rh", "Rh", "Rh", "Rh", "Rh", "Rh", "Rh", "Rh", "Rh", "Rh", "Rh", "Rh", "Rh", "Rh", "Rh", "Rh", "Rh", "Rh", "Rh", "Rh", "Rh", "Rh", "Rh", "Rh", "Rh", "Rh", "Rh", "Rh", "Rh", "Rh", "Rh", "Rh", "Rh", "Rh", "Rh", "Rh", "Rh", "Rh", "Rh", "Rh", "Rh", "Rh", "Rh", "Rh", "Rh", "Rh", "Rh", "Rh", "Rh", "Rh", "Rh", "Rh", "Rh", "Rh", "Rh", "Rh", "Rh", "Rh", "Rh", "Rh", "Rh", "Rh", "Rh", "Rh", "Rh", "Rh", "Rh", "Rh", "Rh", "Rh", "Rh", "Rh", "Rh", "Rh", "Rh", "Rh", "Rh", "Rh", "Rh", "Rh", "Rh", "Rh", "Rh", "Rh", "Rh", "Rh"], "cell": [[11.3991, 0.0, 0.0], [0.0, 11.3991, 0.0], [0.0, 0.0, 11.3991]], "positions": [[0.0, 0.0, 0.0], [0.0, 1.89985, 1.89985], [1.89985, 0.0, 1.89985], [1.89985, 1.89985, 0.0], [0.0, 0.0, 3.7997], [0.0, 1.89985, 5.69955], [1.89985, 0.0, 5.69955], [1.89985, 1.89985, 3.7997], [0.0, 0.0, 7.5994], [0.0, 1.89985, 9.49925], [1.89985, 0.0, 9.49925], [1.89985, 1.89985, 7.5994], [0.0, 3.7997, 0.0], [0.0, 5.69955, 1.89985], [1.89985, 3.7997, 1.89985], [1.89985, 5.69955, 0.0], [0.0, 3.7997, 3.7997], [0.0, 5.69955, 5.69955], [1.89985, 3.7997, 5.69955], [1.89985, 5.69955, 3.7997], [0.0, 3.7997, 7.5994], [0.0, 5.69955, 9.49925], [1.89985, 3.7997, 9.49925], [1.89985, 5.69955, 7.5994], [0.0, 7.5994, 0.0], [0.0, 9.49925, 1.89985], [1.89985, 7.5994, 1.89985], [1.89985, 9.49925, 0.0], [0.0, 7.5994, 3.7997], [0.0, 9.49925, 5.69955], [1.89985, 7.5994, 5.69955], [1.89985, 9.49925, 3.7997], [0.0, 7.5994, 7.5994], [0.0, 9.49925, 9.49925], [1.89985, 7.5994, 9.49925], [1.89985, 9.49925, 7.5994], [3.7997, 0.0, 0.0], [3.7997, 1.89985, 1.89985], [5.69955, 0.0, 1.89985], [5.69955, 1.89985, 0.0], [3.7997, 0.0, 3.7997], [3.7997, 1.89985, 5.69955], [5.69955, 0.0, 5.69955], [5.69955, 1.89985, 3.7997], [3.7997, 0.0, 7.5994], [3.7997, 1.89985, 9.49925], [5.69955, 0.0, 9.49925], [5.69955, 1.89985, 7.5994], [3.7997, 3.7997, 0.0], [3.7997, 5.69955, 1.89985], [5.69955, 3.7997, 1.89985], [5.69955, 5.69955, 0.0], [3.7997, 3.7997, 3.7997], [3.7997, 5.69955, 5.69955], [5.69955, 3.7997, 5.69955], [5.69955, 5.69955, 3.7997], [3.7997, 3.7997, 7.5994], [3.7997, 5.69955, 9.49925], [5.69955, 3.7997, 9.49925], [5.69955, 5.69955, 7.5994], [3.7997, 7.5994, 0.0], [3.7997, 9.49925, 1.89985], [5.69955, 7.5994, 1.89985], [5.69955, 9.49925, 0.0], [3.7997, 7.5994, 3.7997], [3.7997, 9.49925, 5.69955], [5.69955, 7.5994, 5.69955], [5.69955, 9.49925, 3.7997], [3.7997, 7.5994, 7.5994], [3.7997, 9.49925, 9.49925], [5.69955, 7.5994, 9.49925], [5.69955, 9.49925, 7.5994], [7.5994, 0.0, 0.0], [7.5994, 1.89985, 1.89985], [9.49925, 0.0, 1.89985], [9.49925, 1.89985, 0.0], [7.5994, 0.0, 3.7997], [7.5994, 1.89985, 5.69955], [9.49925, 0.0, 5.69955], [9.49925, 1.89985, 3.7997], [7.5994, 0.0, 7.5994], [7.5994, 1.89985, 9.49925], [9.49925, 0.0, 9.49925], [9.49925, 1.89985, 7.5994], [7.5994, 3.7997, 0.0], [7.5994, 5.69955, 1.89985], [9.49925, 3.7997, 1.89985], [9.49925, 5.69955, 0.0], [7.5994, 3.7997, 3.7997], [7.5994, 5.69955, 5.69955], [9.49925, 3.7997, 5.69955], [9.49925, 5.69955, 3.7997], [7.5994, 3.7997, 7.5994], [7.5994, 5.69955, 9.49925], [9.49925, 3.7997, 9.49925], [9.49925, 5.69955, 7.5994], [7.5994, 7.5994, 0.0], [7.5994, 9.49925, 1.89985], [9.49925, 7.5994, 1.89985], [9.49925, 9.49925, 0.0], [7.5994, 7.5994, 3.7997], [7.5994, 9.49925, 5.69955], [9.49925, 7.5994, 5.69955], [9.49925, 9.49925, 3.7997], [7.5994, 7.5994, 7.5994], [7.5994, 9.49925, 9.49925], [9.49925, 7.5994, 9.49925], [9.49925, 9.49925, 7.5994]]}, "relaxed_by_dft_angstrom": {"symbols": ["Rh", "Rh", "Rh", "Rh", "Rh", "Rh", "Rh", "Rh", "Rh", "Rh", "Rh", "Rh", "Rh", "Rh", "Rh", "Rh", "Rh", "Rh", "Rh", "Rh", "Rh", "Rh", "Rh", "Rh", "Rh", "Rh", "Rh", "Rh", "Rh", "Rh", "Rh", "Rh", "Rh", "Rh", "Rh", "Rh", "Rh", "Rh", "Rh", "Rh", "Rh", "Rh", "Rh", "Rh", "Rh", "Rh", "Rh", "Rh", "Rh", "Rh", "Rh", "Rh", "Rh", "Rh", "Rh", "Rh", "Rh", "Rh", "Rh", "Rh", "Rh", "Rh", "Rh", "Rh", "Rh", "Rh", "Rh", "Rh", "Rh", "Rh", "Rh", "Rh", "Rh", "Rh", "Rh", "Rh", "Rh", "Rh", "Rh", "Rh", "Rh", "Rh", "Rh", "Rh", "Rh", "Rh", "Rh", "Rh", "Rh", "Rh", "Rh", "Rh", "Rh", "Rh", "Rh", "Rh", "Rh", "Rh", "Rh", "Rh", "Rh", "Rh", "Rh", "Rh", "Rh", "Rh", "Rh", "Rh"], "cell": [[11.3991, 0.0, 0.0], [0.0, 11.3991, 0.0], [0.0, 0.0, 11.3991]], "positions": [[-0.0, -0.0, -0.0], [-0.0, 1.89985, 1.89985], [1.89985, -0.0, 1.89985], [1.89985, 1.89985, -0.0], [-0.0, -0.0, 3.7997], [-0.0, 1.89985, 5.69955], [1.89985, -0.0, 5.69955], [1.89985, 1.89985, 3.7997], [-0.0, -0.0, 7.5994], [-0.0, 1.89985, 9.49925], [1.89985, -0.0, 9.49925], [1.89985, 1.89985, 7.5994], [-0.0, 3.7997, -0.0], [-0.0, 5.69955, 1.89985], [1.89985, 3.7997, 1.89985], [1.89985, 5.69955, -0.0], [-0.0, 3.7997, 3.7997], [-0.0, 5.69955, 5.69955], [1.89985, 3.7997, 5.69955], [1.89985, 5.69955, 3.7997], [-0.0, 3.7997, 7.5994], [-0.0, 5.69955, 9.49925], [1.89985, 3.7997, 9.49925], [1.89985, 5.69955, 7.5994], [-0.0, 7.5994, -0.0], [-0.0, 9.49925, 1.89985], [1.89985, 7.5994, 1.89985], [1.89985, 9.49925, -0.0], [-0.0, 7.5994, 3.7997], [-0.0, 9.49925, 5.69955], [1.89985, 7.5994, 5.69955], [1.89985, 9.49925, 3.7997], [-0.0, 7.5994, 7.5994], [-0.0, 9.49925, 9.49925], [1.89985, 7.5994, 9.49925], [1.89985, 9.49925, 7.5994], [3.7997, -0.0, -0.0], [3.7997, 1.89985, 1.89985], [5.69955, -0.0, 1.89985], [5.69955, 1.89985, -0.0], [3.7997, -0.0, 3.7997], [3.7997, 1.89985, 5.69955], [5.69955, -0.0, 5.69955], [5.69955, 1.89985, 3.7997], [3.7997, -0.0, 7.5994], [3.7997, 1.89985, 9.49925], [5.69955, -0.0, 9.49925], [5.69955, 1.89985, 7.5994], [3.7997, 3.7997, -0.0], [3.7997, 5.69955, 1.89985], [5.69955, 3.7997, 1.89985], [5.69955, 5.69955, -0.0], [3.7997, 3.7997, 3.7997], [3.7997, 5.69955, 5.69955], [5.69955, 3.7997, 5.69955], [5.69955, 5.69955, 3.7997], [3.7997, 3.7997, 7.5994], [3.7997, 5.69955, 9.49925], [5.69955, 3.7997, 9.49925], [5.69955, 5.69955, 7.5994], [3.7997, 7.5994, -0.0], [3.7997, 9.49925, 1.89985], [5.69955, 7.5994, 1.89985], [5.69955, 9.49925, -0.0], [3.7997, 7.5994, 3.7997], [3.7997, 9.49925, 5.69955], [5.69955, 7.5994, 5.69955], [5.69955, 9.49925, 3.7997], [3.7997, 7.5994, 7.5994], [3.7997, 9.49925, 9.49925], [5.69955, 7.5994, 9.49925], [5.69955, 9.49925, 7.5994], [7.5994, -0.0, -0.0], [7.5994, 1.89985, 1.89985], [9.49925, -0.0, 1.89985], [9.49925, 1.89985, -0.0], [7.5994, -0.0, 3.7997], [7.5994, 1.89985, 5.69955], [9.49925, -0.0, 5.69955], [9.49925, 1.89985, 3.7997], [7.5994, -0.0, 7.5994], [7.5994, 1.89985, 9.49925], [9.49925, -0.0, 9.49925], [9.49925, 1.89985, 7.5994], [7.5994, 3.7997, -0.0], [7.5994, 5.69955, 1.89985], [9.49925, 3.7997, 1.89985], [9.49925, 5.69955, -0.0], [7.5994, 3.7997, 3.7997], [7.5994, 5.69955, 5.69955], [9.49925, 3.7997, 5.69955], [9.49925, 5.69955, 3.7997], [7.5994, 3.7997, 7.5994], [7.5994, 5.69955, 9.49925], [9.49925, 3.7997, 9.49925], [9.49925, 5.69955, 7.5994], [7.5994, 7.5994, -0.0], [7.5994, 9.49925, 1.89985], [9.49925, 7.5994, 1.89985], [9.49925, 9.49925, -0.0], [7.5994, 7.5994, 3.7997], [7.5994, 9.49925, 5.69955], [9.49925, 7.5994, 5.69955], [9.49925, 9.49925, 3.7997], [7.5994, 7.5994, 7.5994], [7.5994, 9.49925, 9.49925], [9.49925, 7.5994, 9.49925], [9.49925, 9.49925, 7.5994]]}}, {"cell": "grain with one Mn", "site": "in place of one Rh, 12 neighbours at 2.68 Å and the next at 3.79, +3.7 µB", "energy_from_the_grain_eV": 0.0, "dft_version": "0.2.0", "k_mesh": [6, 6, 6], "energy_eV": -690338.8827230838, "stress_GPa": [[-0.2313, 0.0, -0.0], [0.0, -0.2313, -0.0], [-0.0, -0.0, -0.2313]], "total_site_moment_bohr_magnetons": 2.07, "start_made_by": "relaxation in the learned potential PET-OMat", "start_angstrom": {"symbols": ["Mn", "Rh", "Rh", "Rh", "Rh", "Rh", "Rh", "Rh", "Rh", "Rh", "Rh", "Rh", "Rh", "Rh", "Rh", "Rh", "Rh", "Rh", "Rh", "Rh", "Rh", "Rh", "Rh", "Rh", "Rh", "Rh", "Rh", "Rh", "Rh", "Rh", "Rh", "Rh", "Rh", "Rh", "Rh", "Rh", "Rh", "Rh", "Rh", "Rh", "Rh", "Rh", "Rh", "Rh", "Rh", "Rh", "Rh", "Rh", "Rh", "Rh", "Rh", "Rh", "Rh", "Rh", "Rh", "Rh", "Rh", "Rh", "Rh", "Rh", "Rh", "Rh", "Rh", "Rh", "Rh", "Rh", "Rh", "Rh", "Rh", "Rh", "Rh", "Rh", "Rh", "Rh", "Rh", "Rh", "Rh", "Rh", "Rh", "Rh", "Rh", "Rh", "Rh", "Rh", "Rh", "Rh", "Rh", "Rh", "Rh", "Rh", "Rh", "Rh", "Rh", "Rh", "Rh", "Rh", "Rh", "Rh", "Rh", "Rh", "Rh", "Rh", "Rh", "Rh", "Rh", "Rh", "Rh", "Rh"], "cell": [[11.3991, 0.0, 0.0], [0.0, 11.3991, 0.0], [0.0, 0.0, 11.3991]], "positions": [[0.001142, 0.002503, 0.005775], [0.001142, 1.889672, 1.892944], [1.88831, 0.002503, 1.892944], [1.88831, 1.889672, 0.005775], [0.001142, 0.002503, 3.800428], [0.001142, 1.901543, 5.705325], [1.900182, 0.002503, 5.705325], [1.900114, 1.901476, 3.802795], [0.001142, 0.002503, 7.610223], [0.001142, 1.889672, 9.517706], [1.88831, 0.002503, 9.517706], [1.900114, 1.901476, 7.607855], [0.001142, 3.797156, 0.005775], [0.001142, 5.702053, 1.904815], [1.900114, 3.799523, 1.904748], [1.900182, 5.702053, 0.005775], [0.001142, 3.80736, 3.810632], [0.001142, 5.702053, 5.705325], [1.903274, 3.801634, 5.705325], [1.903274, 5.702053, 3.804906], [0.001142, 3.80736, 7.600018], [0.001142, 5.702053, 9.505835], [1.900114, 3.799523, 9.505902], [1.903274, 5.702053, 7.605745], [0.001142, 7.606951, 0.005775], [0.001142, 9.514434, 1.892944], [1.900114, 7.604583, 1.904748], [1.88831, 9.514434, 0.005775], [0.001142, 7.596746, 3.810632], [0.001142, 9.502563, 5.705325], [1.903274, 7.602473, 5.705325], [1.900114, 9.50263, 3.802795], [0.001142, 7.596746, 7.600018], [0.001142, 9.514434, 9.517706], [1.900114, 7.604583, 9.505902], [1.900114, 9.50263, 7.607855], [3.795794, 0.002503, 0.005775], [3.798161, 1.901476, 1.904748], [5.700692, 0.002503, 1.904815], [5.700692, 1.901543, 0.005775], [3.805998, 0.002503, 3.810632], [3.800272, 1.904635, 5.705325], [5.700692, 0.002503, 5.705325], [5.700692, 1.904635, 3.804906], [3.805998, 0.002503, 7.600018], [3.798161, 1.901476, 9.505902], [5.700692, 0.002503, 9.505835], [5.700692, 1.904635, 7.605745], [3.805998, 3.80736, 0.005775], [3.800272, 5.702053, 1.907907], [5.700692, 3.801634, 1.907907], [5.700692, 5.702053, 0.005775], [3.799602, 3.800964, 3.804236], [3.801847, 5.702053, 5.705325], [5.700692, 3.803209, 5.705325], [5.700692, 5.702053, 3.806481], [3.799602, 3.800964, 7.606414], [3.800272, 5.702053, 9.502743], [5.700692, 3.801634, 9.502743], [5.700692, 5.702053, 7.604169], [3.805998, 7.596746, 0.005775], [3.798161, 9.50263, 1.904748], [5.700692, 7.602473, 1.907907], [5.700692, 9.502563, 0.005775], [3.799602, 7.603142, 3.804236], [3.800272, 9.499471, 5.705325], [5.700692, 7.600897, 5.705325], [5.700692, 9.499471, 3.804906], [3.799602, 7.603142, 7.606414], [3.798161, 9.50263, 9.505902], [5.700692, 7.602473, 9.502743], [5.700692, 9.499471, 7.605745], [7.605589, 0.002503, 0.005775], [7.603222, 1.901476, 1.904748], [9.513073, 0.002503, 1.892944], [9.513073, 1.889672, 0.005775], [7.595385, 0.002503, 3.810632], [7.601111, 1.904635, 5.705325], [9.501201, 0.002503, 5.705325], [9.501269, 1.901476, 3.802795], [7.595385, 0.002503, 7.600018], [7.603222, 1.901476, 9.505902], [9.513073, 0.002503, 9.517706], [9.501269, 1.901476, 7.607855], [7.595385, 3.80736, 0.005775], [7.601111, 5.702053, 1.907907], [9.501269, 3.799523, 1.904748], [9.501201, 5.702053, 0.005775], [7.601781, 3.800964, 3.804236], [7.599536, 5.702053, 5.705325], [9.498109, 3.801634, 5.705325], [9.498109, 5.702053, 3.804906], [7.601781, 3.800964, 7.606414], [7.601111, 5.702053, 9.502743], [9.501269, 3.799523, 9.505902], [9.498109, 5.702053, 7.605745], [7.595385, 7.596746, 0.005775], [7.603222, 9.50263, 1.904748], [9.501269, 7.604583, 1.904748], [9.513073, 9.514434, 0.005775], [7.601781, 7.603142, 3.804236], [7.601111, 9.499471, 5.705325], [9.498109, 7.602473, 5.705325], [9.501269, 9.50263, 3.802795], [7.601781, 7.603142, 7.606414], [7.603222, 9.50263, 9.505902], [9.501269, 7.604583, 9.505902], [9.501269, 9.50263, 7.607855]]}, "relaxed_by_dft_angstrom": {"symbols": ["Mn", "Rh", "Rh", "Rh", "Rh", "Rh", "Rh", "Rh", "Rh", "Rh", "Rh", "Rh", "Rh", "Rh", "Rh", "Rh", "Rh", "Rh", "Rh", "Rh", "Rh", "Rh", "Rh", "Rh", "Rh", "Rh", "Rh", "Rh", "Rh", "Rh", "Rh", "Rh", "Rh", "Rh", "Rh", "Rh", "Rh", "Rh", "Rh", "Rh", "Rh", "Rh", "Rh", "Rh", "Rh", "Rh", "Rh", "Rh", "Rh", "Rh", "Rh", "Rh", "Rh", "Rh", "Rh", "Rh", "Rh", "Rh", "Rh", "Rh", "Rh", "Rh", "Rh", "Rh", "Rh", "Rh", "Rh", "Rh", "Rh", "Rh", "Rh", "Rh", "Rh", "Rh", "Rh", "Rh", "Rh", "Rh", "Rh", "Rh", "Rh", "Rh", "Rh", "Rh", "Rh", "Rh", "Rh", "Rh", "Rh", "Rh", "Rh", "Rh", "Rh", "Rh", "Rh", "Rh", "Rh", "Rh", "Rh", "Rh", "Rh", "Rh", "Rh", "Rh", "Rh", "Rh", "Rh", "Rh"], "cell": [[11.3991, 0.0, 0.0], [0.0, 11.3991, 0.0], [0.0, 0.0, 11.3991]], "positions": [[0.001142, 0.002503, 0.005775], [0.001142, 1.899953, 1.903225], [1.898591, 0.002503, 1.903225], [1.898591, 1.899953, 0.005775], [0.001142, 0.002503, 3.796968], [0.001142, 1.901522, 5.705325], [1.900161, 0.002503, 5.705325], [1.901004, 1.902365, 3.804073], [0.001142, 0.002503, 7.613682], [0.001142, 1.899953, 9.507425], [1.898591, 0.002503, 9.507425], [1.901004, 1.902365, 7.606577], [0.001142, 3.793696, 0.005775], [0.001142, 5.702053, 1.904794], [1.901004, 3.800801, 1.905637], [1.900161, 5.702053, 0.005775], [0.001142, 3.808596, 3.811868], [0.001142, 5.702053, 5.705325], [1.903256, 3.802316, 5.705325], [1.903256, 5.702053, 3.805588], [0.001142, 3.808596, 7.598782], [0.001142, 5.702053, 9.505856], [1.901004, 3.800801, 9.505013], [1.903256, 5.702053, 7.605062], [0.001142, 7.61041, 0.005775], [0.001142, 9.504153, 1.903225], [1.901004, 7.603305, 1.905637], [1.898591, 9.504153, 0.005775], [0.001142, 7.59551, 3.811868], [0.001142, 9.502584, 5.705325], [1.903256, 7.60179, 5.705325], [1.901004, 9.501741, 3.804073], [0.001142, 7.59551, 7.598782], [0.001142, 9.504153, 9.507425], [1.901004, 7.603305, 9.505013], [1.901004, 9.501741, 7.606577], [3.792335, 0.002503, 0.005775], [3.79944, 1.902365, 1.905637], [5.700692, 0.002503, 1.904794], [5.700692, 1.901522, 0.005775], [3.807235, 0.002503, 3.811868], [3.800954, 1.904618, 5.705325], [5.700692, 0.002503, 5.705325], [5.700692, 1.904618, 3.805588], [3.807235, 0.002503, 7.598782], [3.79944, 1.902365, 9.505013], [5.700692, 0.002503, 9.505856], [5.700692, 1.904618, 7.605062], [3.807235, 3.808596, 0.005775], [3.800954, 5.702053, 1.90789], [5.700692, 3.802316, 1.90789], [5.700692, 5.702053, 0.005775], [3.799549, 3.80091, 3.804182], [3.802047, 5.702053, 5.705325], [5.700692, 3.803408, 5.705325], [5.700692, 5.702053, 3.80668], [3.799549, 3.80091, 7.606468], [3.800954, 5.702053, 9.50276], [5.700692, 3.802316, 9.50276], [5.700692, 5.702053, 7.60397], [3.807235, 7.59551, 0.005775], [3.79944, 9.501741, 1.905637], [5.700692, 7.60179, 1.90789], [5.700692, 9.502584, 0.005775], [3.799549, 7.603196, 3.804182], [3.800954, 9.499488, 5.705325], [5.700692, 7.600698, 5.705325], [5.700692, 9.499488, 3.805588], [3.799549, 7.603196, 7.606468], [3.79944, 9.501741, 9.505013], [5.700692, 7.60179, 9.50276], [5.700692, 9.499488, 7.605062], [7.609049, 0.002503, 0.005775], [7.601944, 1.902365, 1.905637], [9.502792, 0.002503, 1.903225], [9.502792, 1.899953, 0.005775], [7.594149, 0.002503, 3.811868], [7.600429, 1.904618, 5.705325], [9.501223, 0.002503, 5.705325], [9.50038, 1.902365, 3.804073], [7.594149, 0.002503, 7.598782], [7.601944, 1.902365, 9.505013], [9.502792, 0.002503, 9.507425], [9.50038, 1.902365, 7.606577], [7.594149, 3.808596, 0.005775], [7.600429, 5.702053, 1.90789], [9.50038, 3.800801, 1.905637], [9.501223, 5.702053, 0.005775], [7.601834, 3.80091, 3.804182], [7.599337, 5.702053, 5.705325], [9.498127, 3.802316, 5.705325], [9.498127, 5.702053, 3.805588], [7.601834, 3.80091, 7.606468], [7.600429, 5.702053, 9.50276], [9.50038, 3.800801, 9.505013], [9.498127, 5.702053, 7.605062], [7.594149, 7.59551, 0.005775], [7.601944, 9.501741, 1.905637], [9.50038, 7.603305, 1.905637], [9.502792, 9.504153, 0.005775], [7.601834, 7.603196, 3.804182], [7.600429, 9.499488, 5.705325], [9.498127, 7.60179, 5.705325], [9.50038, 9.501741, 3.804073], [7.601834, 7.603196, 7.606468], [7.601944, 9.501741, 9.505013], [9.50038, 7.603305, 9.505013], [9.50038, 9.501741, 7.606577]]}}, {"cell": "clean Σ5(210) tilt boundary", "k_mesh": [4, 4, 2], "energy_eV": -564531.9694971903, "stress_GPa": [[2.7026, -0.0021, 0.0071], [-0.0021, 3.1722, 0.1587], [0.0071, 0.1587, -0.5658]], "total_site_moment_bohr_magnetons": 0.0, "start_made_by": "relaxation in the learned potential PET-OMat", "start_angstrom": {"symbols": ["Rh", "Rh", "Rh", "Rh", "Rh", "Rh", "Rh", "Rh", "Rh", "Rh", "Rh", "Rh", "Rh", "Rh", "Rh", "Rh", "Rh", "Rh", "Rh", "Rh", "Rh", "Rh", "Rh", "Rh", "Rh", "Rh", "Rh", "Rh", "Rh", "Rh", "Rh", "Rh", "Rh", "Rh", "Rh", "Rh", "Rh", "Rh", "Rh", "Rh", "Rh", "Rh", "Rh", "Rh", "Rh", "Rh", "Rh", "Rh", "Rh", "Rh", "Rh", "Rh", "Rh", "Rh", "Rh", "Rh", "Rh", "Rh", "Rh", "Rh", "Rh", "Rh", "Rh", "Rh", "Rh", "Rh", "Rh", "Rh", "Rh", "Rh", "Rh", "Rh", "Rh", "Rh", "Rh", "Rh", "Rh", "Rh", "Rh", "Rh", "Rh", "Rh", "Rh", "Rh", "Rh", "Rh", "Rh", "Rh"], "cell": [[7.5994, 0.0, 0.0], [0.0, 8.496387, -0.0], [1.89985, 0.849639, 19.427952]], "positions": [[7.596911, 0.836506, 15.005157], [1.896369, 2.531126, 16.192965], [7.596736, 4.255372, 16.850908], [7.596202, 1.684321, 17.705224], [1.896916, 3.423591, 18.623136], [9.496201, 0.852896, 19.439225], [1.896686, 1.680757, 0.827361], [3.796801, 3.420027, 1.745274], [3.796267, 0.848975, 2.59959], [1.897233, 2.573221, 3.257532], [1.896242, 8.516035, 4.44534], [1.897138, 2.530826, 13.818688], [3.796963, 4.25387, 13.189652], [7.596602, 1.695828, 12.287103], [1.897002, 3.428411, 11.379844], [1.896753, 0.853775, 10.612865], [7.596351, 2.552174, 9.725249], [1.896849, 4.250572, 8.837632], [1.896601, 1.675936, 8.070653], [3.7964, 3.408519, 7.163394], [7.59604, 0.850477, 6.260846], [1.896464, 2.573521, 5.631809], [1.897361, 5.0847, 15.005157], [3.796219, 6.77932, 16.192965], [1.897186, 8.503566, 16.850908], [1.896652, 5.932514, 17.705224], [3.796766, 7.671784, 18.623136], [3.796651, 5.10109, 19.439225], [3.796536, 5.928951, 0.827361], [5.696651, 7.668221, 1.745274], [5.696117, 5.097169, 2.59959], [3.797083, 6.821415, 3.257532], [3.796092, 4.267841, 4.44534], [3.796988, 6.77902, 13.818688], [5.696813, 8.502064, 13.189652], [1.897052, 5.944022, 12.287103], [3.796852, 7.676605, 11.379844], [3.796603, 5.101969, 10.612865], [1.896801, 6.800368, 9.725249], [3.796699, 8.498766, 8.837632], [3.796451, 5.92413, 8.070653], [5.69625, 7.656713, 7.163394], [1.89649, 5.098671, 6.260846], [3.796314, 6.821715, 5.631809], [3.797211, 0.836506, 15.005157], [5.696069, 2.531126, 16.192965], [3.797036, 4.255372, 16.850908], [3.796502, 1.684321, 17.705224], [5.696616, 3.423591, 18.623136], [5.696501, 0.852896, 19.439225], [5.696386, 1.680757, 0.827361], [7.596501, 3.420027, 1.745274], [7.595967, 0.848975, 2.59959], [5.696933, 2.573221, 3.257532], [5.695942, 8.516035, 4.44534], [5.696838, 2.530826, 13.818688], [7.596663, 4.25387, 13.189652], [3.796902, 1.695828, 12.287103], [5.696702, 3.428411, 11.379844], [5.696453, 0.853775, 10.612865], [3.796651, 2.552174, 9.725249], [5.696549, 4.250572, 8.837632], [5.696301, 1.675936, 8.070653], [7.5961, 3.408519, 7.163394], [3.79634, 0.850477, 6.260846], [5.696164, 2.573521, 5.631809], [5.697061, 5.0847, 15.005157], [7.595919, 6.77932, 16.192965], [5.696886, 8.503566, 16.850908], [5.696352, 5.932514, 17.705224], [7.596466, 7.671784, 18.623136], [7.596351, 5.10109, 19.439225], [7.596236, 5.928951, 0.827361], [1.896951, 7.668221, 1.745274], [1.896417, 5.097169, 2.59959], [7.596783, 6.821415, 3.257532], [7.595792, 4.267841, 4.44534], [7.596688, 6.77902, 13.818688], [1.897113, 8.502064, 13.189652], [5.696752, 5.944022, 12.287103], [7.596552, 7.676605, 11.379844], [7.596303, 5.101969, 10.612865], [5.696501, 6.800368, 9.725249], [7.596399, 8.498766, 8.837632], [7.596151, 5.92413, 8.070653], [1.89655, 7.656713, 7.163394], [5.69619, 5.098671, 6.260846], [7.596014, 6.821715, 5.631809]]}, "relaxed_by_dft_angstrom": {"symbols": ["Rh", "Rh", "Rh", "Rh", "Rh", "Rh", "Rh", "Rh", "Rh", "Rh", "Rh", "Rh", "Rh", "Rh", "Rh", "Rh", "Rh", "Rh", "Rh", "Rh", "Rh", "Rh", "Rh", "Rh", "Rh", "Rh", "Rh", "Rh", "Rh", "Rh", "Rh", "Rh", "Rh", "Rh", "Rh", "Rh", "Rh", "Rh", "Rh", "Rh", "Rh", "Rh", "Rh", "Rh", "Rh", "Rh", "Rh", "Rh", "Rh", "Rh", "Rh", "Rh", "Rh", "Rh", "Rh", "Rh", "Rh", "Rh", "Rh", "Rh", "Rh", "Rh", "Rh", "Rh", "Rh", "Rh", "Rh", "Rh", "Rh", "Rh", "Rh", "Rh", "Rh", "Rh", "Rh", "Rh", "Rh", "Rh", "Rh", "Rh", "Rh", "Rh", "Rh", "Rh", "Rh", "Rh", "Rh", "Rh"], "cell": [[7.5994, 0.0, 0.0], [0.0, 8.496387, 0.0], [1.89985, 0.849639, 19.427952]], "positions": [[7.595962, 0.841296, 15.005958], [1.896758, 2.525566, 16.189626], [7.596158, 4.248913, 16.848943], [7.596286, 1.689015, 17.716174], [1.896842, 3.413995, 18.619415], [9.496201, 0.852897, 19.439225], [1.896761, 1.690352, 0.831082], [3.796716, 3.415333, 1.734323], [3.796845, 0.855435, 2.601555], [1.896845, 2.578782, 3.260871], [1.89719, 8.511245, 4.444539], [1.896626, 2.529513, 13.820144], [3.796508, 4.249525, 13.188499], [7.596105, 1.703137, 12.272318], [1.896562, 3.425291, 11.381947], [1.896592, 0.853884, 10.609467], [7.596351, 2.552174, 9.725249], [1.89701, 4.250464, 8.84103], [1.89704, 1.679057, 8.068551], [3.796898, 3.40121, 7.178179], [7.596494, 0.854823, 6.261998], [1.896976, 2.574835, 5.630353], [1.896412, 5.08949, 15.005958], [3.796608, 6.773759, 16.189626], [1.896608, 8.497106, 16.848943], [1.896736, 5.937208, 17.716174], [3.796692, 7.662189, 18.619415], [3.796651, 5.10109, 19.439225], [3.796611, 5.938546, 0.831082], [5.696566, 7.663527, 1.734323], [5.696695, 5.103628, 2.601555], [3.796695, 6.826975, 3.260871], [3.79704, 4.263051, 4.444539], [3.796476, 6.777706, 13.820144], [5.696358, 8.497718, 13.188499], [1.896555, 5.951331, 12.272318], [3.796412, 7.673484, 11.381947], [3.796442, 5.102077, 10.609467], [1.896801, 6.800367, 9.725249], [3.79686, 8.498657, 8.84103], [3.79689, 5.92725, 8.068551], [5.696748, 7.649404, 7.178179], [1.896944, 5.103017, 6.261998], [3.796826, 6.823028, 5.630353], [3.796262, 0.841296, 15.005958], [5.696458, 2.525566, 16.189626], [3.796458, 4.248913, 16.848943], [3.796586, 1.689015, 17.716174], [5.696542, 3.413995, 18.619415], [5.696501, 0.852897, 19.439225], [5.696461, 1.690352, 0.831082], [7.596416, 3.415333, 1.734323], [7.596545, 0.855435, 2.601555], [5.696545, 2.578782, 3.260871], [5.69689, 8.511245, 4.444539], [5.696326, 2.529513, 13.820144], [7.596208, 4.249525, 13.188499], [3.796405, 1.703137, 12.272318], [5.696262, 3.425291, 11.381947], [5.696292, 0.853884, 10.609467], [3.796651, 2.552174, 9.725249], [5.69671, 4.250464, 8.84103], [5.69674, 1.679057, 8.068551], [7.596598, 3.40121, 7.178179], [3.796794, 0.854823, 6.261998], [5.696676, 2.574835, 5.630353], [5.696112, 5.08949, 15.005958], [7.596308, 6.773759, 16.189626], [5.696308, 8.497106, 16.848943], [5.696436, 5.937208, 17.716174], [7.596392, 7.662189, 18.619415], [7.596351, 5.10109, 19.439225], [7.596311, 5.938546, 0.831082], [1.896866, 7.663527, 1.734323], [1.896995, 5.103628, 2.601555], [7.596395, 6.826975, 3.260871], [7.59674, 4.263051, 4.444539], [7.596176, 6.777706, 13.820144], [1.896658, 8.497718, 13.188499], [5.696255, 5.951331, 12.272318], [7.596112, 7.673484, 11.381947], [7.596142, 5.102077, 10.609467], [5.696501, 6.800367, 9.725249], [7.59656, 8.498657, 8.84103], [7.59659, 5.92725, 8.068551], [1.897048, 7.649404, 7.178179], [5.696644, 5.103017, 6.261998], [7.596526, 6.823028, 5.630353]]}}, {"cell": "Σ5(210) tilt boundary with one Mn", "site": "in place of one Rh, 0.1 Å from site 1, with like sites only 2.37 Å apart, 10 neighbours at 2.35–2.86 Å and the next at 3.65, +3.5 µB", "energy_from_the_grain_eV": -0.146, "dft_version": "0.2.0", "k_mesh": [4, 4, 2], "energy_eV": -562021.6680249424, "stress_GPa": [[2.6583, -0.0017, 0.0025], [-0.0017, 3.1143, 0.0238], [0.0025, 0.0238, -0.0987]], "total_site_moment_bohr_magnetons": 1.83, "start_made_by": "relaxation in the learned potential PET-OMat", "start_angstrom": {"symbols": ["Rh", "Rh", "Rh", "Rh", "Rh", "Rh", "Rh", "Rh", "Rh", "Rh", "Rh", "Rh", "Rh", "Rh", "Rh", "Rh", "Rh", "Rh", "Rh", "Rh", "Rh", "Rh", "Rh", "Rh", "Rh", "Rh", "Rh", "Rh", "Rh", "Rh", "Rh", "Rh", "Rh", "Rh", "Rh", "Rh", "Rh", "Rh", "Rh", "Rh", "Rh", "Rh", "Rh", "Rh", "Rh", "Rh", "Rh", "Rh", "Rh", "Rh", "Rh", "Rh", "Rh", "Rh", "Rh", "Rh", "Rh", "Rh", "Rh", "Rh", "Rh", "Rh", "Rh", "Rh", "Rh", "Rh", "Rh", "Rh", "Rh", "Rh", "Rh", "Rh", "Rh", "Rh", "Rh", "Mn", "Rh", "Rh", "Rh", "Rh", "Rh", "Rh", "Rh", "Rh", "Rh", "Rh", "Rh", "Rh"], "cell": [[7.5994, 0.0, 0.0], [0.0, 8.496387, 0.0], [1.89985, 0.849639, 19.427952]], "positions": [[7.597036, 0.844041, 15.015451], [1.898188, 2.522855, 16.203141], [7.596451, 4.253036, 16.860183], [7.594584, 1.688563, 17.735247], [1.898465, 3.417627, 18.634901], [9.497575, 0.856344, 19.465278], [1.899549, 1.692984, 0.847485], [3.798246, 3.396757, 1.735982], [3.798233, 0.851069, 2.610856], [1.896591, 2.576747, 3.270086], [1.892884, 8.509272, 4.446963], [1.894499, 2.534943, 13.827664], [3.794538, 4.253794, 13.193993], [7.595586, 1.706528, 12.274801], [1.895177, 3.429537, 11.384596], [1.896538, 0.857331, 10.610357], [7.594908, 2.555004, 9.726051], [1.895593, 4.255908, 8.839206], [1.895469, 1.681581, 8.068435], [3.796093, 3.404175, 7.181531], [7.595806, 0.854849, 6.254103], [1.897131, 2.579672, 5.635597], [1.895053, 5.091131, 15.022116], [3.798892, 6.778563, 16.19755], [1.898251, 8.499526, 16.870332], [1.898402, 5.936402, 17.719891], [3.795111, 7.661399, 18.637346], [3.796551, 5.108415, 19.452353], [3.797889, 5.939878, 0.84707], [5.713318, 7.657067, 1.777192], [5.704443, 5.113046, 2.625884], [3.797715, 6.825019, 3.269753], [3.797236, 4.258512, 4.455941], [3.795648, 6.781261, 13.825346], [5.695214, 8.502401, 13.193106], [1.895646, 5.955557, 12.275617], [3.794918, 7.676846, 11.384336], [3.794843, 5.106784, 10.611747], [1.895201, 6.804774, 9.722719], [3.795709, 8.499584, 8.840096], [3.795436, 5.930441, 8.06876], [5.699346, 7.652237, 7.166175], [1.891698, 5.107275, 6.255511], [3.795553, 6.821435, 5.634257], [3.793598, 0.843751, 15.016129], [5.698317, 2.525379, 16.196175], [3.799442, 4.25311, 16.860459], [3.801576, 1.688687, 17.734929], [5.697826, 3.42002, 18.624286], [5.697953, 0.860998, 19.430976], [5.69643, 1.693146, 0.847468], [7.597922, 3.43001, 1.75003], [7.597861, 0.843667, 2.620399], [5.699527, 2.57722, 3.27013], [5.700157, 8.509539, 4.446732], [5.695682, 2.535166, 13.824411], [7.595987, 4.25575, 13.185576], [3.795055, 1.706932, 12.276706], [5.694789, 3.429935, 11.383461], [5.693764, 0.857461, 10.610631], [3.795086, 2.556011, 9.728033], [5.695556, 4.256019, 8.839003], [5.695523, 1.681726, 8.06858], [7.595738, 3.407758, 7.178351], [3.79557, 0.855918, 6.265693], [5.693965, 2.579106, 5.635682], [5.696606, 5.091825, 15.011827], [7.597056, 6.778014, 16.197337], [5.697911, 8.498119, 16.85422], [5.698108, 5.944153, 17.731303], [7.600852, 7.661182, 18.637028], [7.599528, 5.108251, 19.452133], [7.597463, 5.954439, 0.874766], [1.883034, 7.656761, 1.777792], [1.891898, 5.112877, 2.626781], [7.597546, 6.800061, 3.241289], [7.596162, 4.281132, 4.437893], [7.594145, 6.782218, 13.824661], [1.89557, 8.502296, 13.192924], [5.695257, 5.955552, 12.274279], [7.594771, 7.677452, 11.382178], [7.595065, 5.108882, 10.602217], [5.695329, 6.804815, 9.722352], [7.595064, 8.500355, 8.8358], [7.595261, 5.93488, 8.058671], [1.892737, 7.651859, 7.167056], [5.700093, 5.107067, 6.255554], [7.595418, 6.837776, 5.560094]]}, "relaxed_by_dft_angstrom": {"symbols": ["Rh", "Rh", "Rh", "Rh", "Rh", "Rh", "Rh", "Rh", "Rh", "Rh", "Rh", "Rh", "Rh", "Rh", "Rh", "Rh", "Rh", "Rh", "Rh", "Rh", "Rh", "Rh", "Rh", "Rh", "Rh", "Rh", "Rh", "Rh", "Rh", "Rh", "Rh", "Rh", "Rh", "Rh", "Rh", "Rh", "Rh", "Rh", "Rh", "Rh", "Rh", "Rh", "Rh", "Rh", "Rh", "Rh", "Rh", "Rh", "Rh", "Rh", "Rh", "Rh", "Rh", "Rh", "Rh", "Rh", "Rh", "Rh", "Rh", "Rh", "Rh", "Rh", "Rh", "Rh", "Rh", "Rh", "Rh", "Rh", "Rh", "Rh", "Rh", "Rh", "Rh", "Rh", "Rh", "Mn", "Rh", "Rh", "Rh", "Rh", "Rh", "Rh", "Rh", "Rh", "Rh", "Rh", "Rh", "Rh"], "cell": [[7.5994, 0.0, 0.0], [0.0, 8.496387, 0.0], [1.89985, 0.849639, 19.427952]], "positions": [[7.601913, 0.842449, 15.015076], [1.897354, 2.51562, 16.203791], [7.594113, 4.244429, 16.85559], [7.593021, 1.679731, 17.731638], [1.897258, 3.412151, 18.631299], [9.49655, 0.842388, 19.470702], [1.895949, 1.683855, 0.843174], [3.796956, 3.384223, 1.733184], [3.797209, 0.838534, 2.611402], [1.899107, 2.565774, 3.269561], [1.898888, 8.522816, 4.458309], [1.895565, 2.540444, 13.8281], [3.795527, 4.258345, 13.193192], [7.595981, 1.710723, 12.279887], [1.896508, 3.436234, 11.384435], [1.896161, 0.864483, 10.611966], [7.595814, 2.562707, 9.729413], [1.896073, 4.263384, 8.838937], [1.897499, 1.690133, 8.071964], [3.7965, 3.412317, 7.182282], [7.596186, 0.867531, 6.258088], [1.897546, 2.590429, 5.638325], [1.895459, 5.088399, 15.020694], [3.797872, 6.769944, 16.196399], [1.897027, 8.493722, 16.866003], [1.897237, 5.927567, 17.711032], [3.79367, 7.654887, 18.635611], [3.795025, 5.096814, 19.446967], [3.796902, 5.931503, 0.841994], [5.703093, 7.656747, 1.76758], [5.678936, 5.087754, 2.604195], [3.797119, 6.816993, 3.267719], [3.796882, 4.264269, 4.463379], [3.79639, 6.787712, 13.82592], [5.695497, 8.507907, 13.194943], [1.896044, 5.959826, 12.278317], [3.796399, 7.683817, 11.386088], [3.795612, 5.113598, 10.612967], [1.89732, 6.812279, 9.725198], [3.796545, 8.50864, 8.842562], [3.796514, 5.937952, 8.071186], [5.696661, 7.664534, 7.168487], [1.892391, 5.116298, 6.252243], [3.796469, 6.826967, 5.634987], [3.79035, 0.842126, 15.016521], [5.696913, 2.514237, 16.194879], [3.799185, 4.244282, 16.854923], [3.800512, 1.679626, 17.73178], [5.696709, 3.413254, 18.61926], [5.696885, 0.851545, 19.427859], [5.697862, 1.683993, 0.84298], [7.596741, 3.430539, 1.750976], [7.596593, 0.849158, 2.606753], [5.694879, 2.565795, 3.269576], [5.694852, 8.52294, 4.458891], [5.696053, 2.543059, 13.826559], [7.596508, 4.259423, 13.190155], [3.795819, 1.711204, 12.279881], [5.695744, 3.43675, 11.383416], [5.695981, 0.864626, 10.613088], [3.796483, 2.563075, 9.731565], [5.696917, 4.263672, 8.838885], [5.695523, 1.690102, 8.072185], [7.596251, 3.419223, 7.178194], [3.796559, 0.864316, 6.267806], [5.695553, 2.590382, 5.638226], [5.697149, 5.091959, 15.009158], [7.59598, 6.770127, 16.196486], [5.696759, 8.487554, 16.847609], [5.696671, 5.938656, 17.729425], [7.59983, 7.654932, 18.635439], [7.598688, 5.09687, 19.446952], [7.596634, 5.937217, 0.849911], [1.891087, 7.65685, 1.76784], [1.915155, 5.087699, 2.604211], [7.596707, 6.755784, 3.258405], [7.596543, 4.273158, 4.448625], [7.595151, 6.788587, 13.824882], [1.896829, 8.506579, 13.192249], [5.696076, 5.959685, 12.277172], [7.59556, 7.683778, 11.383291], [7.596285, 5.114567, 10.606404], [5.69522, 6.811851, 9.724996], [7.596039, 8.510003, 8.839806], [7.596269, 5.940486, 8.066901], [1.896356, 7.664375, 7.168492], [5.700701, 5.116411, 6.251914], [7.596109, 6.860161, 5.607683]]}}, {"cell": "Σ5(210) tilt boundary with one Mn", "site": "in place of one Rh, 0.0 Å from site 4, 12 neighbours at 2.57–2.84 Å and the next at 3.70, +3.7 µB", "energy_from_the_grain_eV": -0.142, "dft_version": "0.2.0", "k_mesh": [4, 4, 2], "energy_eV": -562021.6660331761, "stress_GPa": [[2.7162, -0.0018, 0.0035], [-0.0018, 3.0883, 0.0142], [0.0035, 0.0142, -0.4617]], "total_site_moment_bohr_magnetons": 2.21, "start_made_by": "relaxation in the learned potential PET-OMat", "start_angstrom": {"symbols": ["Rh", "Rh", "Rh", "Rh", "Rh", "Rh", "Rh", "Rh", "Rh", "Rh", "Rh", "Rh", "Rh", "Rh", "Rh", "Rh", "Rh", "Rh", "Rh", "Rh", "Rh", "Rh", "Rh", "Rh", "Rh", "Rh", "Rh", "Rh", "Rh", "Rh", "Rh", "Rh", "Rh", "Rh", "Rh", "Rh", "Rh", "Rh", "Rh", "Rh", "Rh", "Rh", "Rh", "Rh", "Rh", "Rh", "Rh", "Rh", "Rh", "Rh", "Rh", "Rh", "Rh", "Rh", "Rh", "Rh", "Rh", "Rh", "Rh", "Rh", "Rh", "Rh", "Rh", "Rh", "Rh", "Rh", "Rh", "Rh", "Rh", "Rh", "Rh", "Rh", "Rh", "Mn", "Rh", "Rh", "Rh", "Rh", "Rh", "Rh", "Rh", "Rh", "Rh", "Rh", "Rh", "Rh", "Rh", "Rh"], "cell": [[7.5994, 0.0, 0.0], [0.0, 8.496387, 0.0], [1.89985, 0.849639, 19.427952]], "positions": [[7.59564, 0.846013, 15.008989], [1.896069, 2.541299, 16.200553], [7.597584, 4.266811, 16.850157], [7.597639, 1.708623, 17.727267], [1.898626, 3.435283, 18.631246], [9.504975, 0.865479, 19.453834], [1.897902, 1.688531, 0.847484], [3.793509, 3.433589, 1.74141], [3.788307, 0.86137, 2.599539], [1.898067, 2.583839, 3.267329], [1.897037, 8.524774, 4.438055], [1.895287, 2.517312, 13.827416], [3.795576, 4.238402, 13.194412], [7.595572, 1.692065, 12.278941], [1.89484, 3.413205, 11.388323], [1.895828, 0.841979, 10.615754], [7.594949, 2.540993, 9.730917], [1.895753, 4.239697, 8.84535], [1.895762, 1.667394, 8.073472], [3.797767, 3.392013, 7.183331], [7.596531, 0.846534, 6.269548], [1.895869, 2.5685, 5.637065], [1.894433, 5.089507, 15.007611], [3.79816, 6.807053, 16.191487], [1.897684, 8.512614, 16.85797], [1.898004, 5.957737, 17.721947], [3.797696, 7.679688, 18.647548], [3.798218, 5.130047, 19.440763], [3.787856, 5.964104, 0.841676], [5.697725, 7.681522, 1.752554], [5.698379, 5.128324, 2.599417], [3.771807, 6.85962, 3.248816], [3.797334, 4.264282, 4.441772], [3.794907, 6.757032, 13.826336], [5.694468, 8.487855, 13.197729], [1.89509, 5.9405, 12.276849], [3.794969, 7.661046, 11.392397], [3.795174, 5.090527, 10.614279], [1.895597, 6.789376, 9.72983], [3.796239, 8.486724, 8.845965], [3.796864, 5.917002, 8.072819], [5.696018, 7.639511, 7.175572], [1.89581, 5.095971, 6.26407], [3.791145, 6.81139, 5.626622], [3.795572, 0.848219, 15.015964], [5.699873, 2.541628, 16.200441], [3.79791, 4.269573, 16.857149], [3.79799, 1.703474, 17.732918], [5.697742, 3.43548, 18.631452], [5.69075, 0.865795, 19.453537], [5.697723, 1.706113, 0.844898], [7.602713, 3.433146, 1.741028], [7.607758, 0.861318, 2.5998], [5.697831, 2.618886, 3.264992], [5.696535, 8.518424, 4.451756], [5.695103, 2.516834, 13.827413], [7.595042, 4.240007, 13.194787], [3.795211, 1.692663, 12.279153], [5.695271, 3.413679, 11.38872], [5.694496, 0.841649, 10.618342], [3.795156, 2.541092, 9.73099], [5.695471, 4.240182, 8.845331], [5.695494, 1.668862, 8.079034], [7.594112, 3.392084, 7.183028], [3.794884, 0.846549, 6.269371], [5.695294, 2.553111, 5.634495], [5.696992, 5.089875, 15.007847], [7.597751, 6.79548, 16.195231], [5.69813, 8.5127, 16.857953], [5.698276, 5.957827, 17.722016], [7.597635, 7.678405, 18.629921], [7.59797, 5.112179, 19.441915], [7.607535, 5.964351, 0.841482], [1.89799, 7.691131, 1.750988], [1.898046, 5.124436, 2.600716], [7.623986, 6.859748, 3.248284], [7.595718, 4.264242, 4.441983], [7.595236, 6.76414, 13.825026], [1.896493, 8.488132, 13.197597], [5.696033, 5.94049, 12.277584], [7.594809, 7.66197, 11.388314], [7.594914, 5.090631, 10.613928], [5.694756, 6.790183, 9.729574], [7.594733, 8.486707, 8.846016], [7.594003, 5.916968, 8.072506], [1.896278, 7.637796, 7.183287], [5.695736, 5.094747, 6.259586], [7.5998, 6.811422, 5.626191]]}, "relaxed_by_dft_angstrom": {"symbols": ["Rh", "Rh", "Rh", "Rh", "Rh", "Rh", "Rh", "Rh", "Rh", "Rh", "Rh", "Rh", "Rh", "Rh", "Rh", "Rh", "Rh", "Rh", "Rh", "Rh", "Rh", "Rh", "Rh", "Rh", "Rh", "Rh", "Rh", "Rh", "Rh", "Rh", "Rh", "Rh", "Rh", "Rh", "Rh", "Rh", "Rh", "Rh", "Rh", "Rh", "Rh", "Rh", "Rh", "Rh", "Rh", "Rh", "Rh", "Rh", "Rh", "Rh", "Rh", "Rh", "Rh", "Rh", "Rh", "Rh", "Rh", "Rh", "Rh", "Rh", "Rh", "Rh", "Rh", "Rh", "Rh", "Rh", "Rh", "Rh", "Rh", "Rh", "Rh", "Rh", "Rh", "Mn", "Rh", "Rh", "Rh", "Rh", "Rh", "Rh", "Rh", "Rh", "Rh", "Rh", "Rh", "Rh", "Rh", "Rh"], "cell": [[7.5994, 0.0, 0.0], [0.0, 8.496387, 0.0], [1.89985, 0.849639, 19.427952]], "positions": [[7.596271, 0.847659, 15.001751], [1.897302, 2.54655, 16.20098], [7.5967, 4.267768, 16.840574], [7.596879, 1.708697, 17.722158], [1.899736, 3.441883, 18.630449], [9.494666, 0.873087, 19.44313], [1.897378, 1.702532, 0.842798], [3.791431, 3.436011, 1.744244], [3.801792, 0.864469, 2.610745], [1.897658, 2.579531, 3.26779], [1.896918, 8.531874, 4.47247], [1.894757, 2.512054, 13.827345], [3.795654, 4.233233, 13.193307], [7.595978, 1.688573, 12.279851], [1.895686, 3.410289, 11.388719], [1.896264, 0.839087, 10.616601], [7.596043, 2.539953, 9.730682], [1.896256, 4.237726, 8.846071], [1.896489, 1.665957, 8.076229], [3.797536, 3.394538, 7.181848], [7.591684, 0.847309, 6.272374], [1.896306, 2.568827, 5.638617], [1.894173, 5.086211, 15.004196], [3.797339, 6.812803, 16.185621], [1.896011, 8.514025, 16.853712], [1.896568, 5.960288, 17.715645], [3.797414, 7.67852, 18.638987], [3.797357, 5.137092, 19.443183], [3.793667, 5.957807, 0.837181], [5.697099, 7.685543, 1.745143], [5.69724, 5.126693, 2.59484], [3.79651, 6.853276, 3.257877], [3.801213, 4.260803, 4.444307], [3.795541, 6.749404, 13.824236], [5.693667, 8.48407, 13.196515], [1.895094, 5.936182, 12.279299], [3.795701, 7.65891, 11.391629], [3.795676, 5.088453, 10.615985], [1.896363, 6.789334, 9.728786], [3.797166, 8.484932, 8.846867], [3.797974, 5.9142, 8.076425], [5.696149, 7.640231, 7.17298], [1.896304, 5.096048, 6.266711], [3.785237, 6.81123, 5.631117], [3.796063, 0.85033, 15.014315], [5.697827, 2.546795, 16.200649], [3.797306, 4.273145, 16.860073], [3.797513, 1.702369, 17.731539], [5.694897, 3.441982, 18.630473], [5.69949, 0.873028, 19.443264], [5.697155, 1.712985, 0.840496], [7.602931, 3.435934, 1.744374], [7.592535, 0.864191, 2.610625], [5.697182, 2.621014, 3.264809], [5.696991, 8.52454, 4.447027], [5.696265, 2.511494, 13.827241], [7.595832, 4.237376, 13.193455], [3.7952, 1.688966, 12.281565], [5.695886, 3.41031, 11.389718], [5.695281, 0.83959, 10.619838], [3.795587, 2.540432, 9.73106], [5.695869, 4.238301, 8.846971], [5.695905, 1.666302, 8.08002], [7.594571, 3.394498, 7.181321], [3.800586, 0.846821, 6.272742], [5.695906, 2.557093, 5.637176], [5.698264, 5.086678, 15.003017], [7.597396, 6.799916, 16.192902], [5.698438, 8.514018, 16.85341], [5.697883, 5.960608, 17.715701], [7.597094, 7.676805, 18.62637], [7.596983, 5.10755, 19.435611], [7.600603, 5.957912, 0.837257], [1.89778, 7.700106, 1.753219], [1.89734, 5.117921, 2.613295], [7.598212, 6.852877, 3.257821], [7.592348, 4.260564, 4.444399], [7.595415, 6.761246, 13.823942], [1.898314, 8.484047, 13.197338], [5.696545, 5.936716, 12.279591], [7.595788, 7.659057, 11.388475], [7.595542, 5.088264, 10.614411], [5.69558, 6.789776, 9.729001], [7.59482, 8.48538, 8.84724], [7.594093, 5.91363, 8.076081], [1.896336, 7.64414, 7.177156], [5.696316, 5.096794, 6.260995], [7.606699, 6.812299, 5.631007]]}}, {"cell": "Σ5(210) tilt boundary with one Mn", "site": "in place of one Rh, 0.1 Å from site 1, with like sites only 2.37 Å apart, 10 neighbours at 2.35–2.86 Å and the next at 3.62, +3.5 µB", "energy_from_the_grain_eV": -0.08, "dft_version": "0.2.0", "k_mesh": [4, 4, 2], "energy_eV": -562021.6027934884, "stress_GPa": [[2.6423, -0.0002, 0.0022], [-0.0002, 3.1482, 0.2774], [0.0022, 0.2774, -0.1384]], "total_site_moment_bohr_magnetons": 1.29, "start_made_by": "relaxation in the learned potential PET-OMat", "start_angstrom": {"symbols": ["Rh", "Rh", "Rh", "Rh", "Rh", "Rh", "Rh", "Rh", "Rh", "Rh", "Rh", "Rh", "Rh", "Rh", "Rh", "Rh", "Rh", "Rh", "Rh", "Rh", "Rh", "Rh", "Rh", "Rh", "Rh", "Rh", "Rh", "Rh", "Rh", "Rh", "Rh", "Rh", "Rh", "Rh", "Rh", "Rh", "Rh", "Rh", "Rh", "Rh", "Rh", "Rh", "Rh", "Rh", "Rh", "Rh", "Rh", "Rh", "Rh", "Rh", "Rh", "Rh", "Rh", "Rh", "Rh", "Mn", "Rh", "Rh", "Rh", "Rh", "Rh", "Rh", "Rh", "Rh", "Rh", "Rh", "Rh", "Rh", "Rh", "Rh", "Rh", "Rh", "Rh", "Rh", "Rh", "Rh", "Rh", "Rh", "Rh", "Rh", "Rh", "Rh", "Rh", "Rh", "Rh", "Rh", "Rh", "Rh"], "cell": [[7.5994, 0.0, 0.0], [0.0, 8.496387, 0.0], [1.89985, 0.849639, 19.427952]], "positions": [[7.59108, 0.849073, 15.006676], [1.899024, 2.53256, 16.192767], [7.59495, 4.250994, 16.840232], [7.594659, 1.69282, 17.705808], [1.898603, 3.41633, 18.620039], [9.498223, 0.857172, 19.438005], [1.899256, 1.691889, 0.827653], [3.798853, 3.413908, 1.726501], [3.798951, 0.857473, 2.599871], [1.900727, 2.579374, 3.261546], [1.896815, 8.514871, 4.45121], [1.894236, 2.534515, 13.827869], [3.803097, 4.241835, 13.2141], [7.580618, 1.710365, 12.312027], [1.894828, 3.428092, 11.39724], [1.895077, 0.848958, 10.603127], [7.592642, 2.555994, 9.74228], [1.89546, 4.250251, 8.855379], [1.89527, 1.6853, 8.074567], [3.794956, 3.402517, 7.187119], [7.59477, 0.857185, 6.273679], [1.895065, 2.578681, 5.633433], [1.896054, 5.097532, 15.015614], [3.796944, 6.774882, 16.194031], [1.898553, 8.50222, 16.850975], [1.898708, 5.940015, 17.719958], [3.798815, 7.665426, 18.61928], [3.79851, 5.101603, 19.436098], [3.798292, 5.941055, 0.831481], [5.699525, 7.666095, 1.735016], [5.698573, 5.105871, 2.602111], [3.798718, 6.828753, 3.263548], [3.797427, 4.264758, 4.446655], [3.796058, 6.783037, 13.829034], [5.694703, 8.517339, 13.206193], [1.8951, 5.973013, 12.273253], [3.793779, 7.674424, 11.39834], [3.795965, 5.09909, 10.622782], [1.894951, 6.799234, 9.731795], [3.792005, 8.504625, 8.859857], [3.79506, 5.929819, 8.078408], [5.695502, 7.654066, 7.193118], [1.896324, 5.105745, 6.271296], [3.795338, 6.825787, 5.63611], [3.799847, 0.849954, 15.006546], [5.698522, 2.51346, 16.120495], [3.801293, 4.251363, 16.841066], [3.802259, 1.692645, 17.705477], [5.698289, 3.411885, 18.608522], [5.69863, 0.856584, 19.433665], [5.697558, 1.692233, 0.828511], [7.598213, 3.41673, 1.736926], [7.59823, 0.859013, 2.603122], [5.69659, 2.580643, 3.263118], [5.696337, 8.514407, 4.4539], [5.695081, 2.565783, 13.803558], [7.586798, 4.242433, 13.2138], [3.809216, 1.71023, 12.311951], [5.694282, 3.414832, 11.424631], [5.694462, 0.856431, 10.63476], [3.79671, 2.555995, 9.742168], [5.695035, 4.254625, 8.848562], [5.695085, 1.6828, 8.084241], [7.596208, 3.40285, 7.187188], [3.795804, 0.857362, 6.273656], [5.695236, 2.575044, 5.636305], [5.695154, 5.079662, 15.00345], [7.599946, 6.774688, 16.194233], [5.698331, 8.50308, 16.83954], [5.698423, 5.935363, 17.716333], [7.598102, 7.665411, 18.619321], [7.598617, 5.101679, 19.435871], [7.598164, 5.94011, 0.833964], [1.897837, 7.66597, 1.734943], [1.898774, 5.105641, 2.602079], [7.598159, 6.829289, 3.264743], [7.595409, 4.266199, 4.45309], [7.592757, 6.783494, 13.829038], [1.895155, 8.505176, 13.199876], [5.69484, 5.940383, 12.288565], [7.595148, 7.674755, 11.398317], [7.593219, 5.09897, 10.622968], [5.694795, 6.800099, 9.740658], [7.598235, 8.504638, 8.859951], [7.595082, 5.929845, 8.078975], [1.895961, 7.651902, 7.186861], [5.694746, 5.10402, 6.279054], [7.594792, 6.825216, 5.636917]]}, "relaxed_by_dft_angstrom": {"symbols": ["Rh", "Rh", "Rh", "Rh", "Rh", "Rh", "Rh", "Rh", "Rh", "Rh", "Rh", "Rh", "Rh", "Rh", "Rh", "Rh", "Rh", "Rh", "Rh", "Rh", "Rh", "Rh", "Rh", "Rh", "Rh", "Rh", "Rh", "Rh", "Rh", "Rh", "Rh", "Rh", "Rh", "Rh", "Rh", "Rh", "Rh", "Rh", "Rh", "Rh", "Rh", "Rh", "Rh", "Rh", "Rh", "Rh", "Rh", "Rh", "Rh", "Rh", "Rh", "Rh", "Rh", "Rh", "Rh", "Mn", "Rh", "Rh", "Rh", "Rh", "Rh", "Rh", "Rh", "Rh", "Rh", "Rh", "Rh", "Rh", "Rh", "Rh", "Rh", "Rh", "Rh", "Rh", "Rh", "Rh", "Rh", "Rh", "Rh", "Rh", "Rh", "Rh", "Rh", "Rh", "Rh", "Rh", "Rh", "Rh"], "cell": [[7.5994, 0.0, 0.0], [0.0, 8.496387, 0.0], [1.89985, 0.849639, 19.427952]], "positions": [[7.596573, 0.835506, 15.019153], [1.897559, 2.527128, 16.194692], [7.593208, 4.242921, 16.839704], [7.594838, 1.681477, 17.70652], [1.897249, 3.410214, 18.621519], [9.496646, 0.849053, 19.440957], [1.896205, 1.684439, 0.829598], [3.797242, 3.409238, 1.730342], [3.797859, 0.850742, 2.600722], [1.899042, 2.571877, 3.263326], [1.897651, 8.513404, 4.449967], [1.895825, 2.544007, 13.828784], [3.778406, 4.266772, 13.194778], [7.591674, 1.709571, 12.305613], [1.896143, 3.43456, 11.39236], [1.896107, 0.855667, 10.600372], [7.593649, 2.561186, 9.741406], [1.896571, 4.254333, 8.853309], [1.896191, 1.688004, 8.071247], [3.795529, 3.408082, 7.182853], [7.594373, 0.859724, 6.270961], [1.896262, 2.582238, 5.633658], [1.896518, 5.09319, 15.022743], [3.797616, 6.765199, 16.197824], [1.897065, 8.493663, 16.854041], [1.897248, 5.932431, 17.720613], [3.796685, 7.658963, 18.622623], [3.797314, 5.094928, 19.437511], [3.796895, 5.932867, 0.833679], [5.697485, 7.661094, 1.737473], [5.696948, 5.099027, 2.603443], [3.797715, 6.82133, 3.265699], [3.796286, 4.264535, 4.449217], [3.792701, 6.79579, 13.829356], [5.695813, 8.511096, 13.191403], [1.896132, 5.984937, 12.273446], [3.797833, 7.682137, 11.393911], [3.796986, 5.108029, 10.619556], [1.896233, 6.804734, 9.726131], [3.792989, 8.508695, 8.855476], [3.797069, 5.933878, 8.076835], [5.696342, 7.658311, 7.189158], [1.896348, 5.107038, 6.269355], [3.795038, 6.829848, 5.63601], [3.79591, 0.83563, 15.01926], [5.696818, 2.49638, 16.16337], [3.800572, 4.242859, 16.83972], [3.798996, 1.681289, 17.706412], [5.697239, 3.407737, 18.616573], [5.697003, 0.84853, 19.439103], [5.698062, 1.685149, 0.830498], [7.596835, 3.411248, 1.737966], [7.596315, 0.852833, 2.605906], [5.695464, 2.573941, 3.265146], [5.696268, 8.514851, 4.452275], [5.695684, 2.60233, 13.815823], [7.613111, 4.266704, 13.194752], [3.799908, 1.709755, 12.30532], [5.695749, 3.428253, 11.401223], [5.695806, 0.868923, 10.637492], [3.798275, 2.560946, 9.740843], [5.69609, 4.259079, 8.840915], [5.696544, 1.684689, 8.081665], [7.596888, 3.407985, 7.183307], [3.797997, 0.860169, 6.272448], [5.696243, 2.579566, 5.636181], [5.696263, 5.086924, 15.014209], [7.596945, 6.765389, 16.197847], [5.696902, 8.492188, 16.845417], [5.696966, 5.92495, 17.717294], [7.597267, 7.658916, 18.622691], [7.596763, 5.095032, 19.438018], [7.596964, 5.932261, 0.836158], [1.896864, 7.660993, 1.737191], [1.897418, 5.098361, 2.60333], [7.59629, 6.823638, 3.266045], [7.59736, 4.264851, 4.450597], [7.59816, 6.795641, 13.829288], [1.896288, 8.516964, 13.198142], [5.695682, 5.938517, 12.292203], [7.593752, 7.682076, 11.393961], [7.59452, 5.108059, 10.619577], [5.696049, 6.805027, 9.738467], [7.599343, 8.508828, 8.855518], [7.59537, 5.934048, 8.07715], [1.896546, 7.658281, 7.180995], [5.696342, 5.107508, 6.27354], [7.5975, 6.828277, 5.635816]]}}, {"cell": "Σ5(210) tilt boundary with one Mn", "site": "interstitial, 11 neighbours at 2.32–3.18 Å and the next at 3.73, +3.1 µB", "energy_from_the_grain_eV": 0.637, "dft_version": "0.2.0", "k_mesh": [4, 4, 2], "energy_eV": -568436.0501092612, "stress_GPa": [[0.5135, -0.0003, 0.0056], [-0.0003, 1.1796, -0.0008], [0.0056, -0.0008, -3.8289]], "total_site_moment_bohr_magnetons": 2.24, "start_made_by": "relaxation in the learned potential PET-OMat", "start_angstrom": {"symbols": ["Rh", "Rh", "Rh", "Rh", "Rh", "Rh", "Rh", "Rh", "Rh", "Rh", "Rh", "Rh", "Rh", "Rh", "Rh", "Rh", "Rh", "Rh", "Rh", "Rh", "Rh", "Rh", "Rh", "Rh", "Rh", "Rh", "Rh", "Rh", "Rh", "Rh", "Rh", "Rh", "Rh", "Rh", "Rh", "Rh", "Rh", "Rh", "Rh", "Rh", "Rh", "Rh", "Rh", "Rh", "Rh", "Rh", "Rh", "Rh", "Rh", "Rh", "Rh", "Rh", "Rh", "Rh", "Rh", "Rh", "Rh", "Rh", "Rh", "Rh", "Rh", "Rh", "Rh", "Rh", "Rh", "Rh", "Rh", "Rh", "Rh", "Rh", "Rh", "Rh", "Rh", "Rh", "Rh", "Rh", "Rh", "Rh", "Rh", "Rh", "Rh", "Rh", "Rh", "Rh", "Rh", "Rh", "Rh", "Rh", "Mn"], "cell": [[7.5994, 0.0, 0.0], [0.0, 8.496387, 0.0], [1.89985, 0.849639, 19.427952]], "positions": [[7.597617, 0.76008, 14.996791], [2.00254, 2.547127, 16.237008], [7.595147, 4.331304, 17.053903], [7.597045, 1.703437, 17.741346], [1.904494, 3.444515, 18.688329], [9.478298, 0.880995, 19.486721], [1.89736, 1.715338, 0.884257], [3.797808, 3.451077, 1.782982], [3.79957, 0.886275, 2.643669], [1.897724, 2.615756, 3.288716], [1.896893, 8.518107, 4.456754], [1.964762, 2.472595, 13.800601], [3.795735, 4.218096, 13.152789], [7.595855, 1.649565, 12.262476], [1.902257, 3.390494, 11.348561], [1.88101, 0.815836, 10.588733], [7.595541, 2.521788, 9.714954], [1.896817, 4.225471, 8.82883], [1.893776, 1.650714, 8.064034], [3.796837, 3.378364, 7.175664], [7.595233, 0.836741, 6.268612], [1.894923, 2.546936, 5.644772], [1.902237, 5.055553, 15.017391], [3.796967, 6.806171, 16.201246], [1.906025, 8.512661, 16.893498], [1.904999, 5.977267, 17.771101], [3.797436, 7.677023, 18.656682], [3.797431, 5.136502, 19.493399], [3.79612, 5.972306, 0.876026], [5.697402, 7.692348, 1.769689], [5.697666, 5.1438, 2.687895], [3.79241, 6.868456, 3.283741], [3.792767, 4.264049, 4.462168], [3.796211, 6.730925, 13.824289], [5.682518, 8.449433, 13.17167], [1.901923, 5.927203, 12.243607], [3.795978, 7.631112, 11.375302], [3.795934, 5.072471, 10.589434], [1.896641, 6.773358, 9.709163], [3.796394, 8.473447, 8.838787], [3.796323, 5.902975, 8.064662], [5.694493, 7.628927, 7.176617], [1.898815, 5.085048, 6.262495], [3.795733, 6.798177, 5.638746], [3.795756, 0.874399, 15.020037], [5.591502, 2.548787, 16.236713], [3.796546, 4.2887, 16.925359], [3.797133, 1.680588, 17.844004], [5.689196, 3.444431, 18.688935], [5.716014, 0.880894, 19.486782], [5.69723, 1.719415, 0.867691], [7.59719, 3.450842, 1.782856], [7.595635, 0.886264, 2.643061], [5.697308, 2.608821, 3.285398], [5.696333, 8.513542, 4.460698], [5.62707, 2.472832, 13.800969], [7.595753, 4.264333, 13.007183], [3.79635, 1.644613, 12.189155], [5.689268, 3.390893, 11.348353], [5.71124, 0.815921, 10.58874], [3.795977, 2.520947, 9.706196], [5.69567, 4.225693, 8.828478], [5.698639, 1.651007, 8.06307], [7.595913, 3.379343, 7.177275], [3.796798, 0.836184, 6.269433], [5.697192, 2.549611, 5.640968], [5.691107, 5.05859, 15.018128], [7.596233, 6.79688, 16.210504], [5.687837, 8.513513, 16.892988], [5.689424, 5.977618, 17.772135], [7.596815, 7.689339, 18.654027], [7.596694, 5.150147, 19.55429], [7.598228, 5.971473, 0.873959], [1.898154, 7.69657, 1.763499], [1.897663, 5.137458, 2.643041], [7.602305, 6.867597, 3.281163], [7.600322, 4.263046, 4.465307], [7.596578, 6.730949, 13.821983], [1.910546, 8.449424, 13.170808], [5.690914, 5.927047, 12.243815], [7.595505, 7.63449, 11.377535], [7.595515, 5.087052, 10.528216], [5.695204, 6.773332, 9.709379], [7.595822, 8.471765, 8.839097], [7.595746, 5.910173, 8.034893], [1.898561, 7.629175, 7.17686], [5.693492, 5.085423, 6.262252], [7.596021, 6.804598, 5.634088], [7.596633, 3.220937, 15.046745]]}, "relaxed_by_dft_angstrom": {"symbols": ["Rh", "Rh", "Rh", "Rh", "Rh", "Rh", "Rh", "Rh", "Rh", "Rh", "Rh", "Rh", "Rh", "Rh", "Rh", "Rh", "Rh", "Rh", "Rh", "Rh", "Rh", "Rh", "Rh", "Rh", "Rh", "Rh", "Rh", "Rh", "Rh", "Rh", "Rh", "Rh", "Rh", "Rh", "Rh", "Rh", "Rh", "Rh", "Rh", "Rh", "Rh", "Rh", "Rh", "Rh", "Rh", "Rh", "Rh", "Rh", "Rh", "Rh", "Rh", "Rh", "Rh", "Rh", "Rh", "Rh", "Rh", "Rh", "Rh", "Rh", "Rh", "Rh", "Rh", "Rh", "Rh", "Rh", "Rh", "Rh", "Rh", "Rh", "Rh", "Rh", "Rh", "Rh", "Rh", "Rh", "Rh", "Rh", "Rh", "Rh", "Rh", "Rh", "Rh", "Rh", "Rh", "Rh", "Rh", "Rh", "Mn"], "cell": [[7.5994, 0.0, 0.0], [0.0, 8.496387, 0.0], [1.89985, 0.849639, 19.427952]], "positions": [[7.595985, 0.69945, 14.981386], [2.040057, 2.544138, 16.236743], [7.596383, 4.345758, 17.079853], [7.596452, 1.718443, 17.715894], [1.904408, 3.44999, 18.686836], [9.473405, 0.886494, 19.485985], [1.896768, 1.718454, 0.886175], [3.797034, 3.456489, 1.785669], [3.800026, 0.890727, 2.646342], [1.897434, 2.620339, 3.287161], [1.896737, 8.522327, 4.457543], [1.987789, 2.461591, 13.796381], [3.79624, 4.217114, 13.146799], [7.596216, 1.654997, 12.280781], [1.902879, 3.387849, 11.349439], [1.879321, 0.814822, 10.590977], [7.595989, 2.518035, 9.715244], [1.897375, 4.22275, 8.826101], [1.893599, 1.647107, 8.064117], [3.797235, 3.377967, 7.175213], [7.595874, 0.833847, 6.263382], [1.895394, 2.544259, 5.645189], [1.931103, 5.092567, 15.022561], [3.797486, 6.810679, 16.205488], [1.901485, 8.516123, 16.893003], [1.903082, 5.977805, 17.772592], [3.797082, 7.682297, 18.658364], [3.797101, 5.141592, 19.498669], [3.797483, 5.978324, 0.877993], [5.696758, 7.695858, 1.774655], [5.697644, 5.150395, 2.693499], [3.788531, 6.876292, 3.284661], [3.790998, 4.263984, 4.461104], [3.796235, 6.732231, 13.820243], [5.687256, 8.445432, 13.16522], [1.899328, 5.92007, 12.249517], [3.796022, 7.628826, 11.371369], [3.796189, 5.071735, 10.58931], [1.895626, 6.771904, 9.707623], [3.796684, 8.471145, 8.839709], [3.796902, 5.900319, 8.065476], [5.693753, 7.628642, 7.173455], [1.899411, 5.082519, 6.26027], [3.796085, 6.79607, 5.637824], [3.796584, 0.840216, 15.012105], [5.553203, 2.54354, 16.236274], [3.797096, 4.295493, 16.933874], [3.796732, 1.676082, 17.847686], [5.689484, 3.45004, 18.687072], [5.719635, 0.886681, 19.486624], [5.696868, 1.721533, 0.864041], [7.596424, 3.456547, 1.78503], [7.593736, 0.891624, 2.645546], [5.696589, 2.614881, 3.284845], [5.697138, 8.516839, 4.460743], [5.605145, 2.46229, 13.796318], [7.596371, 4.259721, 12.992862], [3.796236, 1.634788, 12.193303], [5.689821, 3.388045, 11.349257], [5.713361, 0.814536, 10.591447], [3.796638, 2.518725, 9.704715], [5.695809, 4.222945, 8.825127], [5.699566, 1.646674, 8.06354], [7.595584, 3.379779, 7.17503], [3.796951, 0.834902, 6.265744], [5.697633, 2.545485, 5.640729], [5.661619, 5.0924, 15.020654], [7.596602, 6.794366, 16.212501], [5.692129, 8.516336, 16.893663], [5.690744, 5.977849, 17.773232], [7.59628, 7.698759, 18.654286], [7.596247, 5.156308, 19.560985], [7.595938, 5.977163, 0.875257], [1.89724, 7.703116, 1.758702], [1.896609, 5.142494, 2.646645], [7.605251, 6.877153, 3.281344], [7.602432, 4.263515, 4.465113], [7.595582, 6.719889, 13.823487], [1.90573, 8.444899, 13.166466], [5.693145, 5.919859, 12.249548], [7.596116, 7.634349, 11.375192], [7.595975, 5.083724, 10.528448], [5.697141, 6.772054, 9.707994], [7.596242, 8.46718, 8.833824], [7.595749, 5.907104, 8.034752], [1.899487, 7.62943, 7.173638], [5.693901, 5.083426, 6.25425], [7.596759, 6.801647, 5.632162], [7.596331, 3.202335, 15.064308]]}}, {"cell": "clean Σ9(221) tilt boundary", "k_mesh": [4, 4, 2], "energy_eV": -615856.3910071611, "stress_GPa": [[0.2942, -0.0, -0.0], [-0.0, -0.4854, -0.0], [-0.0, -0.0, -0.7075]], "total_site_moment_bohr_magnetons": 0.0, "start_made_by": "relaxation in the learned potential PET-OMat", "start_angstrom": {"symbols": ["Rh", "Rh", "Rh", "Rh", "Rh", "Rh", "Rh", "Rh", "Rh", "Rh", "Rh", "Rh", "Rh", "Rh", "Rh", "Rh", "Rh", "Rh", "Rh", "Rh", "Rh", "Rh", "Rh", "Rh", "Rh", "Rh", "Rh", "Rh", "Rh", "Rh", "Rh", "Rh", "Rh", "Rh", "Rh", "Rh", "Rh", "Rh", "Rh", "Rh", "Rh", "Rh", "Rh", "Rh", "Rh", "Rh", "Rh", "Rh", "Rh", "Rh", "Rh", "Rh", "Rh", "Rh", "Rh", "Rh", "Rh", "Rh", "Rh", "Rh", "Rh", "Rh", "Rh", "Rh", "Rh", "Rh", "Rh", "Rh", "Rh", "Rh", "Rh", "Rh", "Rh", "Rh", "Rh", "Rh", "Rh", "Rh", "Rh", "Rh", "Rh", "Rh", "Rh", "Rh", "Rh", "Rh", "Rh", "Rh", "Rh", "Rh", "Rh", "Rh", "Rh", "Rh", "Rh", "Rh"], "cell": [[8.060381, -0.0, -0.0], [-0.0, 8.060381, -0.0], [0.0, 0.0, 20.782022]], "positions": [[3.3586, 7.579174, 16.051456], [4.701997, 1.852554, 16.621307], [3.3586, 4.03587, 17.299337], [4.701997, 6.291034, 17.965432], [3.3586, 0.482644, 18.555604], [4.701997, 2.700612, 19.188815], [3.3586, 4.92499, 19.835748], [4.701997, 7.198304, 20.455529], [0.671807, 1.362302, 0.320441], [2.015203, 3.58027, 0.953652], [0.671807, 5.832261, 1.543824], [2.015203, 0.027043, 2.209919], [0.671807, 2.21036, 2.887949], [2.015203, 4.54412, 3.4578], [0.671807, 6.694467, 4.010562], [2.015203, 2.664277, 5.107683], [2.015203, 5.428828, 15.498694], [3.3586, 1.398637, 14.401573], [2.015203, 3.548984, 13.848811], [3.3586, 5.882744, 13.27896], [2.015203, 8.066061, 12.600929], [3.3586, 2.260843, 11.934835], [2.015203, 4.512834, 11.344663], [3.3586, 6.730802, 10.711452], [2.015203, 0.8948, 10.064519], [3.3586, 3.168114, 9.444737], [2.015203, 5.392493, 8.797804], [3.3586, 7.61046, 8.164593], [2.015203, 1.80207, 7.574421], [3.3586, 4.057234, 6.908327], [2.015203, 6.240551, 6.230296], [3.3586, 0.51393, 5.660445], [6.045394, 7.579174, 16.051456], [7.388791, 1.852554, 16.621307], [6.045394, 4.03587, 17.299337], [7.388791, 6.291034, 17.965432], [6.045394, 0.482644, 18.555604], [7.388791, 2.700612, 19.188815], [6.045394, 4.92499, 19.835748], [7.388791, 7.198304, 20.455529], [3.3586, 1.362302, 0.320441], [4.701997, 3.58027, 0.953652], [3.3586, 5.832261, 1.543824], [4.701997, 0.027043, 2.209919], [3.3586, 2.21036, 2.887949], [4.701997, 4.54412, 3.4578], [3.3586, 6.694467, 4.010562], [4.701997, 2.664277, 5.107683], [4.701997, 5.428828, 15.498694], [6.045394, 1.398637, 14.401573], [4.701997, 3.548984, 13.848811], [6.045394, 5.882744, 13.27896], [4.701997, 8.066061, 12.600929], [6.045394, 2.260843, 11.934835], [4.701997, 4.512834, 11.344663], [6.045394, 6.730802, 10.711452], [4.701997, 0.8948, 10.064519], [6.045394, 3.168114, 9.444737], [4.701997, 5.392493, 8.797804], [6.045394, 7.61046, 8.164593], [4.701997, 1.80207, 7.574421], [6.045394, 4.057234, 6.908327], [4.701997, 6.240551, 6.230296], [6.045394, 0.51393, 5.660445], [0.671807, 7.579174, 16.051456], [2.015203, 1.852554, 16.621307], [0.671807, 4.03587, 17.299337], [2.015203, 6.291034, 17.965432], [0.671807, 0.482644, 18.555604], [2.015203, 2.700612, 19.188815], [0.671807, 4.92499, 19.835748], [2.015203, 7.198304, 20.455529], [6.045394, 1.362302, 0.320441], [7.388791, 3.58027, 0.953652], [6.045394, 5.832261, 1.543824], [7.388791, 0.027043, 2.209919], [6.045394, 2.21036, 2.887949], [7.388791, 4.54412, 3.4578], [6.045394, 6.694467, 4.010562], [7.388791, 2.664277, 5.107683], [7.388791, 5.428828, 15.498694], [0.671807, 1.398637, 14.401573], [7.388791, 3.548984, 13.848811], [0.671807, 5.882744, 13.27896], [7.388791, 8.066061, 12.600929], [0.671807, 2.260843, 11.934835], [7.388791, 4.512834, 11.344663], [0.671807, 6.730802, 10.711452], [7.388791, 0.8948, 10.064519], [0.671807, 3.168114, 9.444737], [7.388791, 5.392493, 8.797804], [0.671807, 7.61046, 8.164593], [7.388791, 1.80207, 7.574421], [0.671807, 4.057234, 6.908327], [7.388791, 6.240551, 6.230296], [0.671807, 0.51393, 5.660445]]}, "relaxed_by_dft_angstrom": {"symbols": ["Rh", "Rh", "Rh", "Rh", "Rh", "Rh", "Rh", "Rh", "Rh", "Rh", "Rh", "Rh", "Rh", "Rh", "Rh", "Rh", "Rh", "Rh", "Rh", "Rh", "Rh", "Rh", "Rh", "Rh", "Rh", "Rh", "Rh", "Rh", "Rh", "Rh", "Rh", "Rh", "Rh", "Rh", "Rh", "Rh", "Rh", "Rh", "Rh", "Rh", "Rh", "Rh", "Rh", "Rh", "Rh", "Rh", "Rh", "Rh", "Rh", "Rh", "Rh", "Rh", "Rh", "Rh", "Rh", "Rh", "Rh", "Rh", "Rh", "Rh", "Rh", "Rh", "Rh", "Rh", "Rh", "Rh", "Rh", "Rh", "Rh", "Rh", "Rh", "Rh", "Rh", "Rh", "Rh", "Rh", "Rh", "Rh", "Rh", "Rh", "Rh", "Rh", "Rh", "Rh", "Rh", "Rh", "Rh", "Rh", "Rh", "Rh", "Rh", "Rh", "Rh", "Rh", "Rh", "Rh"], "cell": [[8.060381, 0.0, 0.0], [0.0, 8.060381, 0.0], [0.0, 0.0, 20.782022]], "positions": [[3.3586, 7.581341, 16.048625], [4.701997, 1.863163, 16.630248], [3.3586, 4.046292, 17.308897], [4.701997, 6.29341, 17.966564], [3.3586, 0.483321, 18.555436], [4.701997, 2.701338, 19.191984], [3.3586, 4.923671, 19.841101], [4.701997, 7.199623, 20.450177], [0.671807, 1.361575, 0.317271], [2.015203, 3.579593, 0.95382], [0.671807, 5.829884, 1.542692], [2.015203, 0.016621, 2.200359], [0.671807, 2.199751, 2.879008], [2.015203, 4.541954, 3.460631], [0.671807, 6.699629, 4.013869], [2.015203, 2.669439, 5.104376], [2.015203, 5.423666, 15.495387], [3.3586, 1.393475, 14.40488], [2.015203, 3.551151, 13.851642], [3.3586, 5.893353, 13.270019], [2.015203, 8.076483, 12.59137], [3.3586, 2.26322, 11.933703], [2.015203, 4.513511, 11.344831], [3.3586, 6.731529, 10.708282], [2.015203, 0.893481, 10.059166], [3.3586, 3.169433, 9.45009], [2.015203, 5.391766, 8.800973], [3.3586, 7.609784, 8.164425], [2.015203, 1.799694, 7.575553], [3.3586, 4.046812, 6.917886], [2.015203, 6.229941, 6.239237], [3.3586, 0.511763, 5.657614], [6.045394, 7.581341, 16.048625], [7.388791, 1.863163, 16.630248], [6.045394, 4.046292, 17.308897], [7.388791, 6.29341, 17.966564], [6.045394, 0.483321, 18.555436], [7.388791, 2.701338, 19.191984], [6.045394, 4.923671, 19.841101], [7.388791, 7.199623, 20.450177], [3.3586, 1.361575, 0.317271], [4.701997, 3.579593, 0.95382], [3.3586, 5.829884, 1.542692], [4.701997, 0.016621, 2.200359], [3.3586, 2.199751, 2.879008], [4.701997, 4.541954, 3.460631], [3.3586, 6.699629, 4.013869], [4.701997, 2.669439, 5.104376], [4.701997, 5.423666, 15.495387], [6.045394, 1.393475, 14.40488], [4.701997, 3.551151, 13.851642], [6.045394, 5.893353, 13.270019], [4.701997, 8.076483, 12.59137], [6.045394, 2.26322, 11.933703], [4.701997, 4.513511, 11.344831], [6.045394, 6.731529, 10.708282], [4.701997, 0.893481, 10.059166], [6.045394, 3.169433, 9.45009], [4.701997, 5.391766, 8.800973], [6.045394, 7.609784, 8.164425], [4.701997, 1.799694, 7.575553], [6.045394, 4.046812, 6.917886], [4.701997, 6.229941, 6.239237], [6.045394, 0.511763, 5.657614], [0.671807, 7.581341, 16.048625], [2.015203, 1.863163, 16.630248], [0.671807, 4.046292, 17.308897], [2.015203, 6.29341, 17.966564], [0.671807, 0.483321, 18.555436], [2.015203, 2.701338, 19.191984], [0.671807, 4.923671, 19.841101], [2.015203, 7.199623, 20.450177], [6.045394, 1.361575, 0.317271], [7.388791, 3.579593, 0.95382], [6.045394, 5.829884, 1.542692], [7.388791, 0.016621, 2.200359], [6.045394, 2.199751, 2.879008], [7.388791, 4.541954, 3.460631], [6.045394, 6.699629, 4.013869], [7.388791, 2.669439, 5.104376], [7.388791, 5.423666, 15.495387], [0.671807, 1.393475, 14.40488], [7.388791, 3.551151, 13.851642], [0.671807, 5.893353, 13.270019], [7.388791, 8.076483, 12.59137], [0.671807, 2.26322, 11.933703], [7.388791, 4.513511, 11.344831], [0.671807, 6.731529, 10.708282], [7.388791, 0.893481, 10.059166], [0.671807, 3.169433, 9.45009], [7.388791, 5.391766, 8.800973], [0.671807, 7.609784, 8.164425], [7.388791, 1.799694, 7.575553], [0.671807, 4.046812, 6.917886], [7.388791, 6.229941, 6.239237], [0.671807, 0.511763, 5.657614]]}}, {"cell": "Σ9(221) tilt boundary with one Mn", "site": "in place of one Rh, 0.1 Å from site 2, with like sites only 2.69 Å apart, 10 neighbours at 2.48–2.78 Å and the next at 3.22, +3.7 µB", "energy_from_the_grain_eV": -0.066, "dft_version": "0.2.0", "k_mesh": [4, 4, 2], "energy_eV": -613346.0113962347, "stress_GPa": [[0.3553, -0.0, -0.0], [-0.0, -0.6161, 0.0276], [-0.0, 0.0276, -0.7386]], "total_site_moment_bohr_magnetons": 1.91, "start_made_by": "relaxation in the learned potential PET-OMat", "start_angstrom": {"symbols": ["Rh", "Rh", "Rh", "Rh", "Rh", "Rh", "Rh", "Rh", "Rh", "Rh", "Rh", "Rh", "Rh", "Rh", "Rh", "Rh", "Rh", "Rh", "Rh", "Rh", "Rh", "Rh", "Rh", "Rh", "Rh", "Rh", "Rh", "Rh", "Rh", "Rh", "Rh", "Rh", "Rh", "Rh", "Rh", "Rh", "Rh", "Rh", "Rh", "Rh", "Rh", "Rh", "Rh", "Rh", "Rh", "Rh", "Rh", "Rh", "Rh", "Rh", "Rh", "Rh", "Rh", "Rh", "Rh", "Rh", "Rh", "Rh", "Rh", "Rh", "Rh", "Rh", "Rh", "Rh", "Mn", "Rh", "Rh", "Rh", "Rh", "Rh", "Rh", "Rh", "Rh", "Rh", "Rh", "Rh", "Rh", "Rh", "Rh", "Rh", "Rh", "Rh", "Rh", "Rh", "Rh", "Rh", "Rh", "Rh", "Rh", "Rh", "Rh", "Rh", "Rh", "Rh", "Rh", "Rh"], "cell": [[8.060381, 0.0, 0.0], [0.0, 8.060381, 0.0], [0.0, 0.0, 20.782022]], "positions": [[3.334413, 7.600818, 16.071119], [4.702941, 1.886299, 16.619743], [3.360638, 4.077325, 17.310263], [4.702941, 6.304835, 17.966959], [3.360324, 0.503159, 18.554922], [4.702941, 2.719423, 19.186342], [3.362823, 4.940134, 19.850117], [4.702941, 7.218043, 20.450362], [0.672751, 1.388736, 0.33004], [2.01581, 3.602477, 0.955931], [0.672751, 5.848614, 1.543778], [2.017301, 0.035334, 2.203013], [0.672751, 2.219987, 2.870755], [2.015654, 4.557601, 3.475286], [0.672751, 6.717719, 4.014386], [2.015472, 2.659192, 5.104149], [1.9956, 5.464459, 15.496794], [3.353013, 1.378084, 14.407893], [2.012874, 3.542395, 13.873614], [3.35718, 5.871553, 13.272939], [2.015217, 8.057907, 12.602343], [3.359808, 2.25235, 11.947017], [2.016661, 4.495948, 11.352154], [3.359755, 6.716508, 10.714078], [2.015878, 0.88211, 10.072005], [3.359523, 3.157403, 9.458559], [2.016419, 5.379553, 8.805299], [3.359419, 7.597842, 8.172436], [2.016297, 1.790311, 7.584492], [3.359941, 4.035531, 6.922773], [2.015824, 6.21685, 6.238065], [3.359461, 0.505699, 5.674954], [6.07147, 7.600818, 16.071119], [7.387465, 1.880801, 16.626614], [6.045244, 4.077325, 17.310263], [7.40795, 6.323987, 17.961971], [6.045558, 0.503159, 18.554922], [7.392348, 2.722532, 19.187458], [6.04306, 4.940134, 19.850117], [7.392001, 7.222263, 20.449571], [3.358017, 1.381761, 0.315508], [4.702941, 3.604259, 0.948931], [3.358588, 5.849597, 1.548505], [4.702941, 0.036664, 2.201969], [3.361449, 2.222762, 2.872684], [4.702941, 4.555673, 3.472771], [3.360123, 6.717333, 4.015881], [4.702941, 2.659406, 5.105026], [4.702941, 5.455883, 15.496665], [6.052869, 1.378084, 14.407893], [4.702941, 3.537463, 13.881246], [6.048702, 5.871553, 13.272939], [4.702941, 8.058095, 12.600587], [6.046075, 2.25235, 11.947017], [4.702941, 4.497253, 11.354652], [6.046128, 6.716508, 10.714078], [4.702941, 0.881841, 10.070133], [6.046359, 3.157403, 9.458559], [4.702941, 5.379269, 8.806417], [6.046463, 7.597842, 8.172436], [4.702941, 1.790531, 7.584487], [6.045941, 4.035531, 6.922773], [4.702941, 6.217851, 6.239741], [6.046421, 0.505699, 5.674954], [0.672751, 7.584755, 16.04681], [2.018417, 1.880801, 16.626614], [0.672751, 4.072597, 17.306105], [1.997932, 6.323987, 17.961971], [0.672751, 0.500693, 18.529006], [2.013534, 2.722532, 19.187458], [0.672751, 4.943538, 19.839466], [2.013881, 7.222263, 20.449571], [6.047866, 1.381761, 0.315508], [7.390073, 3.602477, 0.955931], [6.047294, 5.849597, 1.548505], [7.388581, 0.035334, 2.203013], [6.044434, 2.222762, 2.872684], [7.390229, 4.557601, 3.475286], [6.045759, 6.717333, 4.015881], [7.39041, 2.659192, 5.104149], [7.410282, 5.464459, 15.496794], [0.672751, 1.348904, 14.435726], [7.393008, 3.542395, 13.873614], [0.672751, 5.87088, 13.262437], [7.390665, 8.057907, 12.602343], [0.672751, 2.250185, 11.951591], [7.389221, 4.495948, 11.352154], [0.672751, 6.717202, 10.713392], [7.390005, 0.88211, 10.072005], [0.672751, 3.156544, 9.459915], [7.389464, 5.379553, 8.805299], [0.672751, 7.597993, 8.172031], [7.389586, 1.790311, 7.584492], [0.672751, 4.033556, 6.926139], [7.390059, 6.21685, 6.238065], [0.672751, 0.50522, 5.67469]]}, "relaxed_by_dft_angstrom": {"symbols": ["Rh", "Rh", "Rh", "Rh", "Rh", "Rh", "Rh", "Rh", "Rh", "Rh", "Rh", "Rh", "Rh", "Rh", "Rh", "Rh", "Rh", "Rh", "Rh", "Rh", "Rh", "Rh", "Rh", "Rh", "Rh", "Rh", "Rh", "Rh", "Rh", "Rh", "Rh", "Rh", "Rh", "Rh", "Rh", "Rh", "Rh", "Rh", "Rh", "Rh", "Rh", "Rh", "Rh", "Rh", "Rh", "Rh", "Rh", "Rh", "Rh", "Rh", "Rh", "Rh", "Rh", "Rh", "Rh", "Rh", "Rh", "Rh", "Rh", "Rh", "Rh", "Rh", "Rh", "Rh", "Mn", "Rh", "Rh", "Rh", "Rh", "Rh", "Rh", "Rh", "Rh", "Rh", "Rh", "Rh", "Rh", "Rh", "Rh", "Rh", "Rh", "Rh", "Rh", "Rh", "Rh", "Rh", "Rh", "Rh", "Rh", "Rh", "Rh", "Rh", "Rh", "Rh", "Rh", "Rh"], "cell": [[8.060381, 0.0, 0.0], [0.0, 8.060381, 0.0], [0.0, 0.0, 20.782022]], "positions": [[3.350558, 7.581832, 16.055383], [4.702941, 1.863078, 16.628846], [3.362992, 4.055289, 17.320094], [4.702941, 6.290988, 17.969512], [3.353854, 0.482669, 18.554471], [4.702941, 2.697201, 19.194882], [3.364789, 4.926246, 19.853708], [4.702941, 7.204324, 20.45417], [0.672751, 1.377752, 0.337139], [2.015983, 3.589464, 0.96211], [0.672751, 5.839428, 1.545033], [2.017416, 0.024231, 2.208569], [0.672751, 2.206749, 2.879358], [2.015199, 4.550403, 3.466463], [0.672751, 6.705571, 4.019007], [2.016446, 2.671536, 5.107587], [2.003337, 5.418088, 15.503566], [3.355984, 1.401206, 14.409864], [2.020695, 3.561975, 13.838984], [3.357232, 5.896074, 13.284058], [2.01282, 8.076566, 12.608679], [3.36209, 2.2634, 11.934699], [2.018208, 4.515732, 11.342051], [3.35931, 6.73471, 10.71573], [2.01469, 0.895156, 10.068042], [3.36096, 3.170802, 9.454271], [2.016109, 5.394971, 8.804766], [3.359481, 7.611158, 8.16919], [2.016374, 1.800909, 7.58081], [3.359949, 4.050317, 6.92305], [2.015473, 6.23202, 6.243649], [3.360158, 0.515042, 5.663924], [6.055325, 7.581832, 16.055383], [7.384565, 1.865882, 16.632756], [6.04289, 4.055289, 17.320094], [7.398415, 6.298017, 17.975284], [6.052028, 0.482669, 18.554471], [7.389906, 2.704993, 19.19659], [6.041093, 4.926246, 19.853708], [7.393119, 7.208591, 20.454198], [3.35796, 1.366628, 0.322378], [4.702941, 3.589405, 0.953314], [3.359534, 5.839777, 1.552023], [4.702941, 0.02669, 2.206642], [3.361881, 2.20911, 2.884373], [4.702941, 4.546514, 3.467009], [3.360024, 6.705473, 4.020661], [4.702941, 2.672121, 5.111054], [4.702941, 5.426902, 15.504153], [6.049899, 1.401206, 14.409864], [4.702941, 3.551394, 13.859314], [6.04865, 5.896074, 13.284058], [4.702941, 8.076002, 12.600175], [6.043792, 2.2634, 11.934699], [4.702941, 4.517282, 11.353854], [6.046572, 6.73471, 10.71573], [4.702941, 0.893077, 10.065119], [6.044922, 3.170802, 9.454271], [4.702941, 5.394345, 8.808073], [6.046402, 7.611158, 8.16919], [4.702941, 1.800217, 7.5818], [6.045934, 4.050317, 6.92305], [4.702941, 6.231482, 6.243622], [6.045725, 0.515042, 5.663924], [0.672751, 7.575139, 16.002046], [2.021318, 1.865882, 16.632756], [0.672751, 4.052583, 17.313261], [2.007468, 6.298017, 17.975284], [0.672751, 0.487776, 18.547495], [2.015977, 2.704993, 19.19659], [0.672751, 4.929097, 19.842325], [2.012763, 7.208591, 20.454198], [6.047922, 1.366628, 0.322378], [7.389899, 3.589464, 0.96211], [6.046349, 5.839777, 1.552023], [7.388466, 0.024231, 2.208569], [6.044002, 2.20911, 2.884373], [7.390684, 4.550403, 3.466463], [6.045858, 6.705473, 4.020661], [7.389436, 2.671536, 5.107587], [7.402546, 5.418088, 15.503566], [0.672751, 1.420236, 14.418554], [7.385187, 3.561975, 13.838984], [0.672751, 5.883273, 13.267381], [7.393063, 8.076566, 12.608679], [0.672751, 2.268402, 11.936203], [7.387675, 4.515732, 11.342051], [0.672751, 6.73424, 10.716152], [7.391192, 0.895156, 10.068042], [0.672751, 3.170637, 9.45123], [7.389773, 5.394971, 8.804766], [0.672751, 7.611543, 8.171422], [7.389508, 1.800909, 7.58081], [0.672751, 4.049134, 6.921245], [7.390409, 6.23202, 6.243649], [0.672751, 0.513952, 5.665756]]}}, {"cell": "Σ9(221) tilt boundary with one Mn", "site": "in place of one Rh, 0.0 Å from site 5, with like sites only 2.69 Å apart, 12 neighbours at 2.61–2.70 Å and the next at 3.75, +3.6 µB", "energy_from_the_grain_eV": -0.056, "dft_version": "0.2.0", "k_mesh": [4, 4, 2], "energy_eV": -613346.001468366, "stress_GPa": [[0.3257, -0.0, -0.0], [-0.0, -0.4769, 0.0485], [-0.0, 0.0485, -0.6361]], "total_site_moment_bohr_magnetons": 1.44, "start_made_by": "relaxation in the learned potential PET-OMat", "start_angstrom": {"symbols": ["Rh", "Rh", "Rh", "Rh", "Rh", "Rh", "Rh", "Rh", "Rh", "Rh", "Rh", "Rh", "Rh", "Rh", "Rh", "Rh", "Rh", "Rh", "Rh", "Rh", "Rh", "Rh", "Rh", "Rh", "Rh", "Rh", "Rh", "Rh", "Rh", "Rh", "Rh", "Rh", "Rh", "Rh", "Rh", "Rh", "Rh", "Rh", "Rh", "Rh", "Rh", "Rh", "Rh", "Rh", "Rh", "Rh", "Rh", "Rh", "Rh", "Rh", "Rh", "Rh", "Rh", "Rh", "Rh", "Rh", "Rh", "Rh", "Rh", "Rh", "Rh", "Rh", "Rh", "Rh", "Rh", "Rh", "Rh", "Mn", "Rh", "Rh", "Rh", "Rh", "Rh", "Rh", "Rh", "Rh", "Rh", "Rh", "Rh", "Rh", "Rh", "Rh", "Rh", "Rh", "Rh", "Rh", "Rh", "Rh", "Rh", "Rh", "Rh", "Rh", "Rh", "Rh", "Rh", "Rh"], "cell": [[8.060381, 0.0, 0.0], [0.0, 8.060381, 0.0], [0.0, 0.0, 20.782022]], "positions": [[3.347724, 7.578262, 16.073232], [4.705656, 1.863676, 16.633176], [3.349986, 4.06708, 17.324027], [4.669141, 6.299696, 17.971225], [3.350528, 0.479694, 18.55347], [4.706419, 2.716753, 19.196225], [3.349121, 4.9373, 19.832694], [4.70333, 7.201385, 20.448255], [0.675258, 1.366251, 0.315071], [2.016147, 3.58393, 0.953857], [0.675069, 5.835145, 1.541635], [2.016147, 0.02402, 2.202633], [0.673499, 2.202557, 2.883247], [2.016147, 4.547431, 3.461266], [0.673862, 6.707362, 4.015235], [2.016147, 2.671561, 5.107614], [2.016147, 5.437673, 15.528218], [3.357996, 1.394421, 14.412383], [2.016147, 3.556363, 13.868893], [3.356615, 5.89128, 13.277351], [2.016147, 8.077285, 12.598079], [3.359141, 2.265484, 11.943178], [2.016147, 4.51491, 11.353794], [3.359407, 6.733065, 10.714281], [2.016147, 0.896209, 10.066727], [3.359319, 3.171318, 9.45676], [2.016147, 5.393026, 8.805959], [3.359517, 7.611614, 8.170407], [2.016147, 1.801844, 7.581151], [3.359571, 4.048054, 6.922292], [2.016147, 6.232165, 6.243499], [3.359548, 0.513924, 5.664274], [6.046338, 7.592507, 16.066914], [7.38702, 1.863676, 16.633176], [6.046338, 4.058521, 17.31556], [7.423535, 6.299696, 17.971225], [6.046338, 0.485862, 18.559681], [7.386257, 2.716753, 19.196225], [6.046338, 4.922147, 19.840725], [7.389346, 7.201385, 20.448255], [3.357037, 1.366251, 0.315071], [4.702852, 3.580508, 0.96333], [3.357225, 5.835145, 1.541635], [4.701216, 0.021068, 2.19832], [3.358796, 2.202557, 2.883247], [4.701929, 4.550202, 3.468208], [3.358433, 6.707362, 4.015235], [4.704166, 2.669616, 5.106772], [4.700895, 5.435218, 15.504948], [6.046338, 1.394829, 14.407825], [4.703804, 3.555486, 13.86248], [6.046338, 5.893983, 13.276939], [4.702877, 8.077414, 12.597768], [6.046338, 2.266471, 11.941244], [4.703254, 4.515029, 11.351107], [6.046338, 6.732908, 10.713975], [4.702709, 0.896176, 10.066547], [6.046338, 3.171372, 9.45564], [4.703025, 5.39337, 8.80578], [6.046338, 7.611728, 8.170786], [4.703032, 1.801764, 7.581064], [6.046338, 4.047994, 6.921313], [4.70288, 6.231561, 6.24222], [6.046338, 0.512505, 5.665608], [0.684571, 7.578262, 16.073232], [2.016147, 1.869837, 16.631174], [0.682309, 4.06708, 17.324027], [2.016147, 6.304758, 17.968734], [0.681767, 0.479694, 18.55347], [2.016147, 2.707613, 19.192152], [0.683174, 4.9373, 19.832694], [2.016147, 7.193569, 20.422387], [6.046338, 1.361465, 0.314241], [7.389824, 3.580508, 0.96333], [6.046338, 5.833381, 1.542082], [7.39146, 0.021068, 2.19832], [6.046338, 2.213277, 2.871701], [7.390747, 4.550202, 3.468208], [6.046338, 6.708448, 4.014841], [7.38851, 2.669616, 5.106772], [7.391781, 5.435218, 15.504948], [0.674299, 1.394421, 14.412383], [7.388872, 3.555486, 13.86248], [0.67568, 5.89128, 13.277351], [7.389799, 8.077414, 12.597768], [0.673154, 2.265484, 11.943178], [7.389422, 4.515029, 11.351107], [0.672888, 6.733065, 10.714281], [7.389967, 0.896176, 10.066547], [0.672976, 3.171318, 9.45676], [7.389651, 5.39337, 8.80578], [0.672778, 7.611614, 8.170407], [7.389644, 1.801764, 7.581064], [0.672724, 4.048054, 6.922292], [7.389796, 6.231561, 6.24222], [0.672747, 0.513924, 5.664274]]}, "relaxed_by_dft_angstrom": {"symbols": ["Rh", "Rh", "Rh", "Rh", "Rh", "Rh", "Rh", "Rh", "Rh", "Rh", "Rh", "Rh", "Rh", "Rh", "Rh", "Rh", "Rh", "Rh", "Rh", "Rh", "Rh", "Rh", "Rh", "Rh", "Rh", "Rh", "Rh", "Rh", "Rh", "Rh", "Rh", "Rh", "Rh", "Rh", "Rh", "Rh", "Rh", "Rh", "Rh", "Rh", "Rh", "Rh", "Rh", "Rh", "Rh", "Rh", "Rh", "Rh", "Rh", "Rh", "Rh", "Rh", "Rh", "Rh", "Rh", "Rh", "Rh", "Rh", "Rh", "Rh", "Rh", "Rh", "Rh", "Rh", "Rh", "Rh", "Rh", "Mn", "Rh", "Rh", "Rh", "Rh", "Rh", "Rh", "Rh", "Rh", "Rh", "Rh", "Rh", "Rh", "Rh", "Rh", "Rh", "Rh", "Rh", "Rh", "Rh", "Rh", "Rh", "Rh", "Rh", "Rh", "Rh", "Rh", "Rh", "Rh"], "cell": [[8.060381, 0.0, 0.0], [0.0, 8.060381, 0.0], [0.0, 0.0, 20.782022]], "positions": [[3.350722, 7.572896, 16.048147], [4.707915, 1.853826, 16.634449], [3.356445, 4.048431, 17.317096], [4.682431, 6.294662, 17.967044], [3.358553, 0.483897, 18.552392], [4.709686, 2.711858, 19.19959], [3.357366, 4.923577, 19.842467], [4.699339, 7.195687, 20.447085], [0.675072, 1.363433, 0.317662], [2.016147, 3.578745, 0.958267], [0.674301, 5.830444, 1.544834], [2.016147, 0.021804, 2.211873], [0.672974, 2.199061, 2.888426], [2.016147, 4.544851, 3.460373], [0.672647, 6.703445, 4.01918], [2.016147, 2.677074, 5.110124], [2.016147, 5.429005, 15.520278], [3.359584, 1.40446, 14.412247], [2.016147, 3.556576, 13.858245], [3.358733, 5.898385, 13.277779], [2.016147, 8.08301, 12.601115], [3.36011, 2.270534, 11.938984], [2.016147, 4.520889, 11.353684], [3.358617, 6.738644, 10.715657], [2.016147, 0.90026, 10.066546], [3.35899, 3.176039, 9.455222], [2.016147, 5.398274, 8.806165], [3.359588, 7.616417, 8.169922], [2.016147, 1.805852, 7.580907], [3.359242, 4.054657, 6.92281], [2.016147, 6.238563, 6.245339], [3.359657, 0.518284, 5.661077], [6.046338, 7.587368, 16.053023], [7.38476, 1.853826, 16.634449], [6.046338, 4.04778, 17.31373], [7.410245, 6.294662, 17.967044], [6.046338, 0.479879, 18.556242], [7.38299, 2.711858, 19.19959], [6.046338, 4.91837, 19.841735], [7.393337, 7.195687, 20.447085], [3.357222, 1.363433, 0.317662], [4.704194, 3.574641, 0.969769], [3.357994, 5.830444, 1.544834], [4.70121, 0.017708, 2.201098], [3.359321, 2.199061, 2.888426], [4.702959, 4.548276, 3.467963], [3.359648, 6.703445, 4.01918], [4.704913, 2.675411, 5.109812], [4.700349, 5.427732, 15.505354], [6.046338, 1.402961, 14.406735], [4.70372, 3.560411, 13.85228], [6.046338, 5.902283, 13.281039], [4.70373, 8.083132, 12.597464], [6.046338, 2.270863, 11.937486], [4.703844, 4.520113, 11.349043], [6.046338, 6.737909, 10.71603], [4.702855, 0.900176, 10.064819], [6.046338, 3.175643, 9.453789], [4.703316, 5.39886, 8.806641], [6.046338, 7.617002, 8.17096], [4.70253, 1.805635, 7.580488], [6.046338, 4.05421, 6.921907], [4.703433, 6.237352, 6.244684], [6.046338, 0.516811, 5.663012], [0.681572, 7.572896, 16.048147], [2.016147, 1.861304, 16.634567], [0.675849, 4.048431, 17.317096], [2.016147, 6.29969, 17.984248], [0.673742, 0.483897, 18.552392], [2.016147, 2.70431, 19.193356], [0.674929, 4.923577, 19.842467], [2.016147, 7.196653, 20.445743], [6.046338, 1.355822, 0.315341], [7.388481, 3.574641, 0.969769], [6.046338, 5.831031, 1.542164], [7.391466, 0.017708, 2.201098], [6.046338, 2.206205, 2.875692], [7.389717, 4.548276, 3.467963], [6.046338, 6.705889, 4.016453], [7.387763, 2.675411, 5.109812], [7.392327, 5.427732, 15.505354], [0.67271, 1.40446, 14.412247], [7.388956, 3.560411, 13.85228], [0.673562, 5.898385, 13.277779], [7.388945, 8.083132, 12.597464], [0.672185, 2.270534, 11.938984], [7.388832, 4.520113, 11.349043], [0.673678, 6.738644, 10.715657], [7.389821, 0.900176, 10.064819], [0.673305, 3.176039, 9.455222], [7.38936, 5.39886, 8.806641], [0.672707, 7.616417, 8.169922], [7.390146, 1.805635, 7.580488], [0.673053, 4.054657, 6.92281], [7.389242, 6.237352, 6.244684], [0.672638, 0.518284, 5.661077]]}}, {"cell": "Σ9(221) tilt boundary with one Mn", "site": "in place of one Rh, 0.0 Å from site 4, with like sites only 2.69 Å apart, 11 neighbours at 2.63–2.73 Å and the next at 3.69, +3.7 µB", "energy_from_the_grain_eV": -0.02, "dft_version": "0.2.0", "k_mesh": [4, 4, 2], "energy_eV": -613345.9653154239, "stress_GPa": [[0.1735, -0.0, -0.0], [-0.0, -0.6063, -0.0496], [-0.0, -0.0496, -0.6304]], "total_site_moment_bohr_magnetons": 1.48, "start_made_by": "relaxation in the learned potential PET-OMat", "start_angstrom": {"symbols": ["Rh", "Rh", "Rh", "Rh", "Rh", "Rh", "Rh", "Rh", "Rh", "Rh", "Rh", "Rh", "Rh", "Rh", "Rh", "Rh", "Rh", "Rh", "Rh", "Rh", "Rh", "Rh", "Rh", "Rh", "Rh", "Rh", "Rh", "Rh", "Rh", "Rh", "Rh", "Rh", "Rh", "Rh", "Rh", "Rh", "Rh", "Rh", "Rh", "Rh", "Rh", "Rh", "Rh", "Rh", "Rh", "Rh", "Rh", "Rh", "Rh", "Rh", "Rh", "Rh", "Rh", "Rh", "Rh", "Rh", "Rh", "Rh", "Rh", "Rh", "Rh", "Rh", "Rh", "Rh", "Rh", "Rh", "Mn", "Rh", "Rh", "Rh", "Rh", "Rh", "Rh", "Rh", "Rh", "Rh", "Rh", "Rh", "Rh", "Rh", "Rh", "Rh", "Rh", "Rh", "Rh", "Rh", "Rh", "Rh", "Rh", "Rh", "Rh", "Rh", "Rh", "Rh", "Rh", "Rh"], "cell": [[8.060381, 0.0, 0.0], [0.0, 8.060381, 0.0], [0.0, 0.0, 20.782022]], "positions": [[3.364129, 7.58786, 16.067408], [4.702941, 1.897577, 16.623712], [3.34115, 4.068726, 17.312875], [4.702941, 6.306646, 17.974743], [3.361919, 0.513201, 18.557144], [4.702941, 2.716006, 19.186473], [3.359655, 4.937617, 19.841594], [4.702941, 7.216258, 20.449466], [0.672751, 1.382492, 0.314441], [2.014102, 3.600565, 0.954476], [0.672751, 5.851658, 1.563533], [2.015603, 0.038688, 2.204845], [0.672751, 2.223289, 2.873709], [2.018355, 4.556453, 3.47693], [0.672751, 6.716432, 4.014063], [2.015492, 2.660253, 5.105923], [2.002859, 5.443838, 15.501341], [3.361195, 1.374829, 14.408964], [2.014463, 3.536191, 13.884322], [3.359214, 5.869567, 13.263793], [2.016475, 8.061336, 12.595519], [3.35969, 2.253542, 11.945764], [2.015287, 4.497554, 11.353143], [3.360029, 6.718227, 10.711995], [2.016088, 0.884111, 10.067348], [3.359861, 3.159574, 9.458313], [2.015995, 5.380811, 8.804174], [3.35956, 7.599511, 8.170965], [2.016188, 1.791943, 7.582959], [3.359366, 4.037119, 6.922308], [2.016381, 6.219425, 6.237664], [3.359893, 0.50741, 5.672404], [6.041753, 7.58786, 16.067408], [7.399856, 1.892896, 16.627364], [6.064733, 4.068726, 17.312875], [7.399041, 6.29746, 17.973638], [6.043964, 0.513201, 18.557144], [7.40258, 2.735174, 19.179995], [6.046228, 4.937617, 19.841594], [7.391801, 7.219469, 20.451981], [3.36023, 1.380743, 0.322516], [4.702941, 3.599419, 0.954947], [3.358286, 5.845708, 1.545257], [4.702941, 0.03889, 2.193627], [3.359754, 2.22126, 2.878206], [4.702941, 4.557277, 3.473145], [3.361951, 6.719478, 4.012406], [4.702941, 2.662085, 5.106098], [4.702941, 5.447378, 15.500525], [6.044687, 1.374829, 14.408964], [4.702941, 3.541639, 13.880877], [6.046669, 5.869567, 13.263793], [4.702941, 8.060903, 12.595019], [6.046192, 2.253542, 11.945764], [4.702941, 4.499377, 11.35332], [6.045853, 6.718227, 10.711995], [4.702941, 0.88427, 10.067474], [6.046021, 3.159574, 9.458313], [4.702941, 5.38073, 8.803639], [6.046323, 7.599511, 8.170965], [4.702941, 1.792449, 7.583504], [6.046516, 4.037119, 6.922308], [4.702941, 6.218894, 6.236566], [6.045989, 0.50741, 5.672404], [0.672751, 7.593257, 16.070722], [2.006026, 1.892896, 16.627364], [0.672751, 4.06294, 17.299597], [2.006841, 6.29746, 17.973638], [0.672751, 0.508077, 18.555951], [2.003302, 2.735174, 19.179995], [0.672751, 4.943213, 19.842811], [2.014081, 7.219469, 20.451981], [6.045652, 1.380743, 0.322516], [7.39178, 3.600565, 0.954476], [6.047596, 5.845708, 1.545257], [7.390279, 0.038688, 2.204845], [6.046128, 2.22126, 2.878206], [7.387528, 4.556453, 3.47693], [6.043932, 6.719478, 4.012406], [7.39039, 2.660253, 5.105923], [7.403023, 5.443838, 15.501341], [0.672751, 1.372213, 14.407218], [7.391419, 3.536191, 13.884322], [0.672751, 5.874908, 13.26731], [7.389407, 8.061336, 12.595519], [0.672751, 2.253472, 11.945738], [7.390595, 4.497554, 11.353143], [0.672751, 6.718576, 10.711118], [7.389794, 0.884111, 10.067348], [0.672751, 3.159298, 9.457479], [7.389887, 5.380811, 8.804174], [0.672751, 7.599556, 8.170728], [7.389695, 1.791943, 7.582959], [0.672751, 4.037036, 6.922188], [7.389501, 6.219425, 6.237664], [0.672751, 0.505759, 5.672329]]}, "relaxed_by_dft_angstrom": {"symbols": ["Rh", "Rh", "Rh", "Rh", "Rh", "Rh", "Rh", "Rh", "Rh", "Rh", "Rh", "Rh", "Rh", "Rh", "Rh", "Rh", "Rh", "Rh", "Rh", "Rh", "Rh", "Rh", "Rh", "Rh", "Rh", "Rh", "Rh", "Rh", "Rh", "Rh", "Rh", "Rh", "Rh", "Rh", "Rh", "Rh", "Rh", "Rh", "Rh", "Rh", "Rh", "Rh", "Rh", "Rh", "Rh", "Rh", "Rh", "Rh", "Rh", "Rh", "Rh", "Rh", "Rh", "Rh", "Rh", "Rh", "Rh", "Rh", "Rh", "Rh", "Rh", "Rh", "Rh", "Rh", "Rh", "Rh", "Mn", "Rh", "Rh", "Rh", "Rh", "Rh", "Rh", "Rh", "Rh", "Rh", "Rh", "Rh", "Rh", "Rh", "Rh", "Rh", "Rh", "Rh", "Rh", "Rh", "Rh", "Rh", "Rh", "Rh", "Rh", "Rh", "Rh", "Rh", "Rh", "Rh"], "cell": [[8.060381, 0.0, 0.0], [0.0, 8.060381, 0.0], [0.0, 0.0, 20.782022]], "positions": [[3.365086, 7.589318, 16.063282], [4.702941, 1.883108, 16.628696], [3.359446, 4.060709, 17.307921], [4.702941, 6.303271, 17.9704], [3.363315, 0.501592, 18.563428], [4.702941, 2.707196, 19.187115], [3.355771, 4.934881, 19.837375], [4.702941, 7.209624, 20.454583], [0.672751, 1.377793, 0.320655], [2.013775, 3.596533, 0.953907], [0.672751, 5.848748, 1.56916], [2.016238, 0.036337, 2.209589], [0.672751, 2.224713, 2.877515], [2.01858, 4.553286, 3.475065], [0.672751, 6.713038, 4.016707], [2.015618, 2.665121, 5.10903], [2.007639, 5.4515, 15.491186], [3.361316, 1.391735, 14.411628], [2.015145, 3.546327, 13.865921], [3.359489, 5.877059, 13.262859], [2.016733, 8.067932, 12.60031], [3.360475, 2.255545, 11.942253], [2.015499, 4.502278, 11.349436], [3.358949, 6.724028, 10.715254], [2.016112, 0.886702, 10.066795], [3.35985, 3.161775, 9.45587], [2.016109, 5.384557, 8.805948], [3.358915, 7.60274, 8.170278], [2.015965, 1.792437, 7.582815], [3.359024, 4.041626, 6.923632], [2.01685, 6.221512, 6.238244], [3.359681, 0.511412, 5.666563], [6.040796, 7.589318, 16.063282], [7.392931, 1.858402, 16.641069], [6.046436, 4.060709, 17.307921], [7.393368, 6.302589, 17.972879], [6.042567, 0.501592, 18.563428], [7.396172, 2.726738, 19.18709], [6.050111, 4.934881, 19.837375], [7.39245, 7.21347, 20.456267], [3.360885, 1.376252, 0.326179], [4.702941, 3.595707, 0.954738], [3.357667, 5.840607, 1.547126], [4.702941, 0.036186, 2.197627], [3.358849, 2.218701, 2.883067], [4.702941, 4.553978, 3.467979], [3.363673, 6.713905, 4.01487], [4.702941, 2.669246, 5.109348], [4.702941, 5.44573, 15.496831], [6.044566, 1.391735, 14.411628], [4.702941, 3.549565, 13.864853], [6.046393, 5.877059, 13.262859], [4.702941, 8.066377, 12.599974], [6.045407, 2.255545, 11.942253], [4.702941, 4.504437, 11.349787], [6.046933, 6.724028, 10.715254], [4.702941, 0.885009, 10.065681], [6.046032, 3.161775, 9.45587], [4.702941, 5.384878, 8.806344], [6.046967, 7.60274, 8.170278], [4.702941, 1.793509, 7.582846], [6.046858, 4.041626, 6.923632], [4.702941, 6.223251, 6.240883], [6.046201, 0.511412, 5.666563], [0.672751, 7.588447, 16.063792], [2.012952, 1.858402, 16.641069], [0.672751, 4.047051, 17.266576], [2.012515, 6.302589, 17.972879], [0.672751, 0.503801, 18.561603], [2.009711, 2.726738, 19.18709], [0.672751, 4.944539, 19.847338], [2.013432, 7.21347, 20.456267], [6.044997, 1.376252, 0.326179], [7.392107, 3.596533, 0.953907], [6.048215, 5.840607, 1.547126], [7.389644, 0.036337, 2.209589], [6.047033, 2.218701, 2.883067], [7.387302, 4.553286, 3.475065], [6.04221, 6.713905, 4.01487], [7.390265, 2.665121, 5.10903], [7.398243, 5.4515, 15.491186], [0.672751, 1.391137, 14.413226], [7.390738, 3.546327, 13.865921], [0.672751, 5.8854, 13.270649], [7.38915, 8.067932, 12.60031], [0.672751, 2.254905, 11.945808], [7.390383, 4.502278, 11.349436], [0.672751, 6.723526, 10.714185], [7.38977, 0.886702, 10.066795], [0.672751, 3.160659, 9.456307], [7.389773, 5.384557, 8.805948], [0.672751, 7.602, 8.171518], [7.389917, 1.792437, 7.582815], [0.672751, 4.041418, 6.923567], [7.389032, 6.221512, 6.238244], [0.672751, 0.50959, 5.668574]]}}, {"cell": "clean Σ5(100) twist boundary", "k_mesh": [4, 4, 2], "energy_eV": -641516.1895458375, "stress_GPa": [[0.8023, 0.0, -0.0], [0.0, 0.8023, -0.0], [-0.0, -0.0, -0.1472]], "total_site_moment_bohr_magnetons": 0.0, "start_made_by": "relaxation in the learned potential PET-OMat", "start_angstrom": {"symbols": ["Rh", "Rh", "Rh", "Rh", "Rh", "Rh", "Rh", "Rh", "Rh", "Rh", "Rh", "Rh", "Rh", "Rh", "Rh", "Rh", "Rh", "Rh", "Rh", "Rh", "Rh", "Rh", "Rh", "Rh", "Rh", "Rh", "Rh", "Rh", "Rh", "Rh", "Rh", "Rh", "Rh", "Rh", "Rh", "Rh", "Rh", "Rh", "Rh", "Rh", "Rh", "Rh", "Rh", "Rh", "Rh", "Rh", "Rh", "Rh", "Rh", "Rh", "Rh", "Rh", "Rh", "Rh", "Rh", "Rh", "Rh", "Rh", "Rh", "Rh", "Rh", "Rh", "Rh", "Rh", "Rh", "Rh", "Rh", "Rh", "Rh", "Rh", "Rh", "Rh", "Rh", "Rh", "Rh", "Rh", "Rh", "Rh", "Rh", "Rh", "Rh", "Rh", "Rh", "Rh", "Rh", "Rh", "Rh", "Rh", "Rh", "Rh", "Rh", "Rh", "Rh", "Rh", "Rh", "Rh", "Rh", "Rh", "Rh", "Rh"], "cell": [[8.060381, -2.686794, 0.0], [2.686794, 8.060381, 0.0], [0.0, 0.0, 19.503282]], "positions": [[8.083359, 2.701958, 15.791338], [2.668111, 2.695696, 15.791338], [2.692072, 5.36479, 15.791338], [8.062528, -2.67476, 15.519738], [8.059397, 0.032864, 15.791338], [9.422802, 4.045449, 17.599945], [4.035563, 4.025347, 17.599945], [6.715907, 1.372307, 17.599945], [1.328668, 1.352205, 17.599945], [1.345544, 4.042224, 17.627482], [0.002148, 0.012033, 0.010569], [8.048191, 0.004111, 0.010569], [8.054606, 2.713164, 0.010569], [2.696864, 2.68449, 0.010569], [2.703279, 5.393543, 0.010569], [1.328668, 1.352205, 1.924476], [1.345544, 4.042224, 1.896938], [9.422802, 4.045449, 1.924476], [4.035563, 4.025347, 1.924476], [6.715907, 1.372307, 1.924476], [2.668111, 2.695696, 3.733082], [2.692072, 5.36479, 3.733082], [5.375735, 2.698827, 4.004682], [8.059397, 0.032864, 3.733082], [8.083359, 2.701958, 3.733082], [2.972624, 6.206444, 13.484723], [7.778846, -0.80879, 13.484723], [7.241705, 2.98251, 13.484723], [9.405925, 1.35543, 13.756323], [3.509765, 2.415144, 13.484723], [7.537876, 1.098317, 11.676117], [1.602657, 2.174174, 11.676117], [9.148812, 3.22348, 11.676117], [3.213594, 4.299337, 11.676117], [5.375735, 2.698827, 11.64858], [9.405925, 1.35543, 9.76221], [3.480039, 2.423431, 9.76221], [2.964337, 6.176718, 9.76221], [7.787133, -0.779064, 9.76221], [7.271431, 2.974223, 9.76221], [3.213594, 4.299337, 7.848304], [8.062528, -2.67476, 7.875841], [7.537876, 1.098317, 7.848304], [1.602657, 2.174174, 7.848304], [9.148812, 3.22348, 7.848304], [7.778846, -0.80879, 6.039697], [7.241705, 2.98251, 6.039697], [9.405925, 1.35543, 5.768097], [3.509765, 2.415144, 6.039697], [2.972624, 6.206444, 6.039697], [2.709772, 0.015165, 15.791338], [8.041698, 5.382489, 15.791338], [5.378866, -0.008797, 15.791338], [5.375735, 2.698827, 15.519738], [5.372603, 5.406451, 15.791338], [4.049214, 1.358655, 17.599945], [6.722357, -1.34824, 17.599945], [4.029113, 6.745894, 17.599945], [6.702255, 4.038999, 17.599945], [4.032338, -1.331364, 17.627482], [5.375735, 2.698827, 0.010569], [5.361397, 5.377698, 0.010569], [2.681018, 0.026371, 0.010569], [8.070451, 5.371283, 0.010569], [5.390072, 0.019956, 0.010569], [6.702255, 4.038999, 1.924476], [4.032338, -1.331364, 1.896938], [4.049214, 1.358655, 1.924476], [6.722357, -1.34824, 1.924476], [4.029113, 6.745894, 1.924476], [8.041698, 5.382489, 3.733082], [5.378866, -0.008797, 3.733082], [8.062528, -2.67476, 4.004682], [5.372603, 5.406451, 3.733082], [2.709772, 0.015165, 3.733082], [5.659418, 0.832857, 13.484723], [5.092052, 4.564797, 13.484723], [1.868117, 0.295716, 13.484723], [4.032338, -1.331364, 13.756323], [8.883352, 5.101938, 13.484723], [4.851082, 6.471904, 11.676117], [6.976245, 4.860968, 11.676117], [3.775225, 0.536686, 11.676117], [5.900388, -1.07425, 11.676117], [8.062528, -2.67476, 11.64858], [4.032338, -1.331364, 9.76221], [8.853626, 5.110225, 9.76221], [5.65113, 0.803131, 9.76221], [5.100339, 4.594523, 9.76221], [1.897844, 0.287429, 9.76221], [5.900388, -1.07425, 7.848304], [5.375735, 2.698827, 7.875841], [4.851082, 6.471904, 7.848304], [6.976245, 4.860968, 7.848304], [3.775225, 0.536686, 7.848304], [5.092052, 4.564797, 6.039697], [1.868117, 0.295716, 6.039697], [4.032338, -1.331364, 5.768097], [8.883352, 5.101938, 6.039697], [5.659418, 0.832857, 6.039697]]}, "relaxed_by_dft_angstrom": {"symbols": ["Rh", "Rh", "Rh", "Rh", "Rh", "Rh", "Rh", "Rh", "Rh", "Rh", "Rh", "Rh", "Rh", "Rh", "Rh", "Rh", "Rh", "Rh", "Rh", "Rh", "Rh", "Rh", "Rh", "Rh", "Rh", "Rh", "Rh", "Rh", "Rh", "Rh", "Rh", "Rh", "Rh", "Rh", "Rh", "Rh", "Rh", "Rh", "Rh", "Rh", "Rh", "Rh", "Rh", "Rh", "Rh", "Rh", "Rh", "Rh", "Rh", "Rh", "Rh", "Rh", "Rh", "Rh", "Rh", "Rh", "Rh", "Rh", "Rh", "Rh", "Rh", "Rh", "Rh", "Rh", "Rh", "Rh", "Rh", "Rh", "Rh", "Rh", "Rh", "Rh", "Rh", "Rh", "Rh", "Rh", "Rh", "Rh", "Rh", "Rh", "Rh", "Rh", "Rh", "Rh", "Rh", "Rh", "Rh", "Rh", "Rh", "Rh", "Rh", "Rh", "Rh", "Rh", "Rh", "Rh", "Rh", "Rh", "Rh", "Rh"], "cell": [[8.060381, -2.686794, 0.0], [2.686794, 8.060381, 0.0], [0.0, 0.0, 19.503282]], "positions": [[8.09272, 2.694908, 15.78222], [2.65875, 2.702746, 15.78222], [2.685023, 5.35543, 15.78222], [8.062528, -2.674761, 15.528626], [8.066447, 0.042224, 15.78222], [9.417969, 4.045945, 17.601695], [4.03606, 4.030181, 17.601695], [6.71541, 1.367473, 17.601695], [1.333501, 1.351709, 17.601695], [1.345544, 4.042224, 17.639641], [0.002147, 0.012033, 0.010569], [8.04953, 7.3e-05, 0.010569], [8.050569, 2.711825, 0.010569], [2.700901, 2.685829, 0.010569], [2.701939, 5.397581, 0.010569], [1.333501, 1.351709, 1.922726], [1.345544, 4.042224, 1.884779], [9.417969, 4.045945, 1.922726], [4.03606, 4.030181, 1.922726], [6.71541, 1.367473, 1.922726], [2.65875, 2.702746, 3.7422], [2.685023, 5.35543, 3.7422], [5.375735, 2.698827, 3.995795], [8.066447, 0.042224, 3.7422], [8.09272, 2.694908, 3.7422], [2.9726, 6.218163, 13.493841], [7.778869, -0.820509, 13.493841], [7.229986, 2.982486, 13.493841], [9.405925, 1.35543, 13.747436], [3.521483, 2.415168, 13.493841], [7.535373, 1.094152, 11.674367], [1.606822, 2.171672, 11.674367], [9.144648, 3.225982, 11.674367], [3.216097, 4.303502, 11.674367], [5.375735, 2.698827, 11.63642], [9.405925, 1.35543, 9.76221], [3.477612, 2.426925, 9.76221], [2.960843, 6.174292, 9.76221], [7.790626, -0.776638, 9.76221], [7.273857, 2.970729, 9.76221], [3.216097, 4.303502, 7.850054], [8.062528, -2.674761, 7.888], [7.535373, 1.094152, 7.850054], [1.606822, 2.171672, 7.850054], [9.144648, 3.225982, 7.850054], [7.778869, -0.820509, 6.030579], [7.229986, 2.982486, 6.030579], [9.405925, 1.35543, 5.776985], [3.521483, 2.415168, 6.030579], [2.9726, 6.218163, 6.030579], [2.719132, 0.008115, 15.78222], [8.032337, 5.389539, 15.78222], [5.371816, -0.018158, 15.78222], [5.375735, 2.698827, 15.528626], [5.379654, 5.415812, 15.78222], [4.044381, 1.359152, 17.601695], [6.722853, -1.343407, 17.601695], [4.028616, 6.741061, 17.601695], [6.707088, 4.038502, 17.601695], [4.032338, -1.331364, 17.639641], [5.375735, 2.698827, 0.010569], [5.362737, 5.373661, 0.010569], [2.676981, 0.025032, 0.010569], [8.074489, 5.372622, 0.010569], [5.388733, 0.023993, 0.010569], [6.707088, 4.038502, 1.922726], [4.032338, -1.331364, 1.884779], [4.044381, 1.359152, 1.922726], [6.722853, -1.343407, 1.922726], [4.028616, 6.741061, 1.922726], [8.032337, 5.389539, 3.7422], [5.371816, -0.018158, 3.7422], [8.062528, -2.674761, 3.995795], [5.379654, 5.415812, 3.7422], [2.719132, 0.008115, 3.7422], [5.659394, 0.844576, 13.493841], [5.092076, 4.553078, 13.493841], [1.856399, 0.295693, 13.493841], [4.032338, -1.331364, 13.747436], [8.895071, 5.101961, 13.493841], [4.84858, 6.46774, 11.674367], [6.98041, 4.858465, 11.674367], [3.77106, 0.539189, 11.674367], [5.90289, -1.070086, 11.674367], [8.062528, -2.674761, 11.63642], [4.032338, -1.331364, 9.76221], [8.8512, 5.113719, 9.76221], [5.647637, 0.800705, 9.76221], [5.103833, 4.596949, 9.76221], [1.90027, 0.283935, 9.76221], [5.90289, -1.070086, 7.850054], [5.375735, 2.698827, 7.888], [4.84858, 6.46774, 7.850054], [6.98041, 4.858465, 7.850054], [3.77106, 0.539189, 7.850054], [5.092076, 4.553078, 6.030579], [1.856399, 0.295693, 6.030579], [4.032338, -1.331364, 5.776985], [8.895071, 5.101961, 6.030579], [5.659394, 0.844576, 6.030579]]}}, {"cell": "Σ5(100) twist boundary with one Mn", "site": "in place of one Rh, 0.0 Å from site 1, with like sites only 2.46 Å apart, 10 neighbours at 2.44–2.74 Å and the next at 3.39, +3.6 µB", "energy_from_the_grain_eV": -0.078, "dft_version": "0.2.0", "k_mesh": [4, 4, 2], "energy_eV": -639005.8226231145, "stress_GPa": [[0.7423, 0.0144, 0.0257], [0.0144, 0.8264, -0.0198], [0.0257, -0.0198, -0.0992]], "total_site_moment_bohr_magnetons": 2.26, "start_made_by": "relaxation in the learned potential PET-OMat", "start_angstrom": {"symbols": ["Rh", "Rh", "Rh", "Rh", "Rh", "Rh", "Rh", "Rh", "Rh", "Rh", "Rh", "Rh", "Rh", "Rh", "Rh", "Rh", "Rh", "Rh", "Rh", "Rh", "Rh", "Rh", "Rh", "Rh", "Rh", "Rh", "Rh", "Rh", "Rh", "Rh", "Rh", "Rh", "Rh", "Rh", "Rh", "Rh", "Rh", "Rh", "Rh", "Rh", "Rh", "Rh", "Rh", "Rh", "Rh", "Rh", "Rh", "Rh", "Rh", "Rh", "Rh", "Rh", "Rh", "Rh", "Rh", "Rh", "Rh", "Rh", "Rh", "Rh", "Rh", "Rh", "Rh", "Rh", "Rh", "Rh", "Rh", "Rh", "Rh", "Rh", "Rh", "Rh", "Rh", "Rh", "Mn", "Rh", "Rh", "Rh", "Rh", "Rh", "Rh", "Rh", "Rh", "Rh", "Rh", "Rh", "Rh", "Rh", "Rh", "Rh", "Rh", "Rh", "Rh", "Rh", "Rh", "Rh", "Rh", "Rh", "Rh", "Rh"], "cell": [[8.060381, -2.686794, 0.0], [2.686794, 8.060381, 0.0], [0.0, 0.0, 19.503282]], "positions": [[8.088884, 2.692153, 15.788422], [2.656142, 2.701723, 15.786313], [2.679106, 5.358223, 15.787854], [8.059129, -2.674356, 15.53393], [8.063596, 0.041327, 15.78986], [9.409419, 4.048638, 17.610713], [4.031989, 4.029983, 17.605756], [6.715622, 1.360372, 17.612526], [1.33056, 1.350803, 17.610236], [1.345784, 4.043372, 17.648974], [-0.003373, 0.00999, 0.018242], [8.040166, 0.00146, 0.015961], [8.045905, 2.710967, 0.021137], [2.696759, 2.681467, 0.018825], [2.68886, 5.385594, 0.008886], [1.337713, 1.334322, 1.939776], [1.348128, 4.035675, 1.893811], [9.413254, 4.048148, 1.931373], [4.029645, 4.025145, 1.93967], [6.706778, 1.362797, 1.932202], [2.643688, 2.671223, 3.761881], [2.682254, 5.3577, 3.745523], [5.364384, 2.685667, 3.995197], [8.069322, 0.037029, 3.744323], [8.088173, 2.692148, 3.743004], [2.977431, 6.224964, 13.499244], [7.783166, -0.81335, 13.496791], [7.233998, 2.991307, 13.498422], [9.407356, 1.361473, 13.753078], [3.525189, 2.424541, 13.497245], [7.538773, 1.102613, 11.677381], [1.611196, 2.179551, 11.677587], [9.15095, 3.232539, 11.678153], [3.221164, 4.311277, 11.678569], [5.381012, 2.708622, 11.638922], [9.412723, 1.364481, 9.764866], [3.483085, 2.435365, 9.764443], [2.967335, 6.184351, 9.764483], [7.797432, -0.76795, 9.764964], [7.281951, 2.979427, 9.765467], [3.2244, 4.315502, 7.853077], [8.067175, -2.665752, 7.888796], [7.541443, 1.101015, 7.851401], [1.613635, 2.18281, 7.851497], [9.153996, 3.234188, 7.849056], [7.785052, -0.816012, 6.032406], [7.23344, 2.991583, 6.031771], [9.412883, 1.364387, 5.786337], [3.536188, 2.426341, 6.03946], [2.987386, 6.230641, 6.026555], [2.715746, 0.006544, 15.789166], [8.027036, 5.387285, 15.787842], [5.368313, -0.018903, 15.786758], [5.374476, 2.696792, 15.534831], [5.374815, 5.414788, 15.787708], [4.041153, 1.357617, 17.609818], [6.718162, -1.344405, 17.606936], [4.023276, 6.7405, 17.610039], [6.69888, 4.032683, 17.610404], [4.027022, -1.333949, 17.648226], [5.375732, 2.706664, 0.01087], [5.354525, 5.374392, 0.022054], [2.670194, 0.023189, 0.019075], [8.07391, 5.367889, 0.015211], [5.381877, 0.022676, 0.020226], [6.695197, 4.040881, 1.931902], [4.0121, -1.317862, 1.895244], [4.031369, 1.348812, 1.92999], [6.715808, -1.344817, 1.93238], [4.025032, 6.747036, 1.934832], [8.01769, 5.393267, 3.752745], [5.352103, -0.02012, 3.75368], [8.08776, -2.681384, 3.98566], [5.376058, 5.443182, 3.754473], [2.73688, -0.002282, 3.75721], [5.662637, 0.85145, 13.498262], [5.097492, 4.560786, 13.495506], [1.860625, 0.304604, 13.499306], [4.03484, -1.325985, 13.752271], [8.899108, 5.110288, 13.498017], [4.85378, 6.475984, 11.677883], [6.988691, 4.866795, 11.675354], [3.775645, 0.548207, 11.677692], [5.907644, -1.062297, 11.678273], [8.068455, -2.666701, 11.640635], [4.037985, -1.320373, 9.763752], [8.860738, 5.122487, 9.763661], [5.653755, 0.809601, 9.766028], [5.109656, 4.608061, 9.764576], [1.905924, 0.292394, 9.762383], [5.91065, -1.062299, 7.851531], [5.384558, 2.706905, 7.894271], [4.856961, 6.484028, 7.846515], [6.98969, 4.865159, 7.856714], [3.773004, 0.547871, 7.850128], [5.104605, 4.563174, 6.039445], [1.87433, 0.313099, 5.985233], [4.021187, -1.314159, 5.771371], [8.901744, 5.109857, 6.032768], [5.662926, 0.849177, 6.035632]]}, "relaxed_by_dft_angstrom": {"symbols": ["Rh", "Rh", "Rh", "Rh", "Rh", "Rh", "Rh", "Rh", "Rh", "Rh", "Rh", "Rh", "Rh", "Rh", "Rh", "Rh", "Rh", "Rh", "Rh", "Rh", "Rh", "Rh", "Rh", "Rh", "Rh", "Rh", "Rh", "Rh", "Rh", "Rh", "Rh", "Rh", "Rh", "Rh", "Rh", "Rh", "Rh", "Rh", "Rh", "Rh", "Rh", "Rh", "Rh", "Rh", "Rh", "Rh", "Rh", "Rh", "Rh", "Rh", "Rh", "Rh", "Rh", "Rh", "Rh", "Rh", "Rh", "Rh", "Rh", "Rh", "Rh", "Rh", "Rh", "Rh", "Rh", "Rh", "Rh", "Rh", "Rh", "Rh", "Rh", "Rh", "Rh", "Rh", "Mn", "Rh", "Rh", "Rh", "Rh", "Rh", "Rh", "Rh", "Rh", "Rh", "Rh", "Rh", "Rh", "Rh", "Rh", "Rh", "Rh", "Rh", "Rh", "Rh", "Rh", "Rh", "Rh", "Rh", "Rh", "Rh"], "cell": [[8.060381, -2.686794, 0.0], [2.686794, 8.060381, 0.0], [0.0, 0.0, 19.503282]], "positions": [[8.090493, 2.69303, 15.787034], [2.658974, 2.701068, 15.786514], [2.682637, 5.357394, 15.78433], [8.06047, -2.672199, 15.538955], [8.064444, 0.040503, 15.789621], [9.412632, 4.048641, 17.607278], [4.034889, 4.029587, 17.602622], [6.717801, 1.363453, 17.609817], [1.332665, 1.351316, 17.608895], [1.349296, 4.044276, 17.646005], [0.003644, 0.010238, 0.017353], [8.041945, 0.003745, 0.013601], [8.049272, 2.71391, 0.013893], [2.700446, 2.679633, 0.016572], [2.692649, 5.386564, 0.005188], [1.341068, 1.344262, 1.928318], [1.351605, 4.043279, 1.887047], [9.419239, 4.049852, 1.92786], [4.031607, 4.027442, 1.933307], [6.715561, 1.363704, 1.927968], [2.652778, 2.703052, 3.752501], [2.687035, 5.37007, 3.744044], [5.363635, 2.67193, 3.987467], [8.085776, 0.033369, 3.740605], [8.091433, 2.691981, 3.742771], [2.974129, 6.224895, 13.498966], [7.781457, -0.812427, 13.497441], [7.233068, 2.99096, 13.499207], [9.406209, 1.361309, 13.749158], [3.522233, 2.42414, 13.497823], [7.53704, 1.102846, 11.679302], [1.608519, 2.179176, 11.677889], [9.146985, 3.23332, 11.678983], [3.217411, 4.310605, 11.678408], [5.377504, 2.707427, 11.641757], [9.407227, 1.363237, 9.764264], [3.478414, 2.434339, 9.766553], [2.962761, 6.18243, 9.767281], [7.791447, -0.767857, 9.76648], [7.277214, 2.978201, 9.765336], [3.220267, 4.313398, 7.854271], [8.05384, -2.66646, 7.893798], [7.534274, 1.103767, 7.852044], [1.604904, 2.185259, 7.85466], [9.149401, 3.232716, 7.848782], [7.775051, -0.812069, 6.031071], [7.229047, 2.99018, 6.028914], [9.407233, 1.362072, 5.79186], [3.521272, 2.420227, 6.037705], [2.983287, 6.227176, 6.031088], [2.716771, 0.008067, 15.788679], [8.031055, 5.389673, 15.785958], [5.37247, -0.015876, 15.788242], [5.37592, 2.698469, 15.536125], [5.37845, 5.414408, 15.787327], [4.044308, 1.358538, 17.608725], [6.721106, -1.343302, 17.606159], [4.026019, 6.740192, 17.607453], [6.702082, 4.034655, 17.607854], [4.030958, -1.331773, 17.644468], [5.380448, 2.70862, 0.009943], [5.359156, 5.378074, 0.018669], [2.675849, 0.023695, 0.020841], [8.078937, 5.369241, 0.011985], [5.384341, 0.023597, 0.020994], [6.69944, 4.040301, 1.928352], [4.023998, -1.326459, 1.890594], [4.048781, 1.356123, 1.924549], [6.722944, -1.348932, 1.929174], [4.026968, 6.743492, 1.929089], [8.017402, 5.390371, 3.75188], [5.389626, -0.025337, 3.750644], [8.074979, -2.680055, 3.981066], [5.382383, 5.417972, 3.747891], [2.746788, 0.008778, 3.78123], [5.660998, 0.850158, 13.49911], [5.094256, 4.561916, 13.49695], [1.860532, 0.303496, 13.499589], [4.033965, -1.325812, 13.749264], [8.896673, 5.109424, 13.498263], [4.850129, 6.474483, 11.678312], [6.98372, 4.865622, 11.67725], [3.772663, 0.547272, 11.678542], [5.904285, -1.062472, 11.679692], [8.065428, -2.666393, 11.642823], [4.034439, -1.323209, 9.766202], [8.854006, 5.120684, 9.767245], [5.650383, 0.809045, 9.767753], [5.105821, 4.604138, 9.766139], [1.901141, 0.291416, 9.764483], [5.904564, -1.064485, 7.853021], [5.37557, 2.706386, 7.891847], [4.852675, 6.47992, 7.851515], [6.983304, 4.861783, 7.856728], [3.772084, 0.545862, 7.853501], [5.10001, 4.561813, 6.039687], [1.857733, 0.309417, 6.035473], [4.021819, -1.318325, 5.786274], [8.900466, 5.110107, 6.032079], [5.651957, 0.850326, 6.036613]]}}, {"cell": "Σ5(100) twist boundary with one Mn", "site": "in place of one Rh, 0.0 Å from site 3, with like sites only 2.67 Å apart, 12 neighbours at 2.63–2.80 Å and the next at 3.74, +3.7 µB", "energy_from_the_grain_eV": -0.071, "dft_version": "0.2.0", "k_mesh": [4, 4, 2], "energy_eV": -639005.8153129233, "stress_GPa": [[0.7955, 0.006, -0.0499], [0.006, 0.7954, -0.0692], [-0.0499, -0.0692, -0.1352]], "total_site_moment_bohr_magnetons": 1.98, "start_made_by": "relaxation in the learned potential PET-OMat", "start_angstrom": {"symbols": ["Rh", "Rh", "Rh", "Rh", "Rh", "Rh", "Rh", "Rh", "Rh", "Rh", "Rh", "Rh", "Rh", "Rh", "Rh", "Rh", "Rh", "Mn", "Rh", "Rh", "Rh", "Rh", "Rh", "Rh", "Rh", "Rh", "Rh", "Rh", "Rh", "Rh", "Rh", "Rh", "Rh", "Rh", "Rh", "Rh", "Rh", "Rh", "Rh", "Rh", "Rh", "Rh", "Rh", "Rh", "Rh", "Rh", "Rh", "Rh", "Rh", "Rh", "Rh", "Rh", "Rh", "Rh", "Rh", "Rh", "Rh", "Rh", "Rh", "Rh", "Rh", "Rh", "Rh", "Rh", "Rh", "Rh", "Rh", "Rh", "Rh", "Rh", "Rh", "Rh", "Rh", "Rh", "Rh", "Rh", "Rh", "Rh", "Rh", "Rh", "Rh", "Rh", "Rh", "Rh", "Rh", "Rh", "Rh", "Rh", "Rh", "Rh", "Rh", "Rh", "Rh", "Rh", "Rh", "Rh", "Rh", "Rh", "Rh", "Rh"], "cell": [[8.060381, -2.686794, 0.0], [2.686794, 8.060381, 0.0], [0.0, 0.0, 19.503282]], "positions": [[8.092315, 2.694396, 15.789505], [2.65491, 2.696532, 15.789379], [2.685043, 5.353377, 15.788414], [8.063413, -2.676075, 15.537975], [8.067475, 0.041387, 15.787631], [9.418486, 4.045153, 17.61065], [4.040653, 4.026921, 17.605247], [6.712149, 1.36148, 17.604528], [1.33606, 1.353529, 17.608466], [1.346868, 4.042766, 17.648308], [-0.003517, 0.001482, 0.026111], [8.050359, -0.001356, 0.018679], [8.05706, 2.716912, 0.022633], [2.699488, 2.683539, 0.017422], [2.689808, 5.405683, 0.030026], [1.329761, 1.341028, 1.929163], [1.347445, 4.057779, 1.886211], [9.421463, 4.040706, 1.933101], [4.025783, 4.036926, 1.931261], [6.721848, 1.378281, 1.929666], [2.654311, 2.701347, 3.745807], [2.674504, 5.367102, 3.731968], [5.376512, 2.707683, 3.99952], [8.0705, 0.042461, 3.741717], [8.103071, 2.701829, 3.730143], [2.972161, 6.224552, 13.499886], [7.778392, -0.814606, 13.498137], [7.228793, 2.989977, 13.500869], [9.404972, 1.360684, 13.752976], [3.520575, 2.423721, 13.498019], [7.534657, 1.101181, 11.679495], [1.606988, 2.178733, 11.678882], [9.144587, 3.233289, 11.679451], [3.215452, 4.310777, 11.678872], [5.37601, 2.706027, 11.640856], [9.405904, 1.364198, 9.765788], [3.478241, 2.433887, 9.765555], [2.960986, 6.183067, 9.765579], [7.790435, -0.768463, 9.765586], [7.274544, 2.977887, 9.766113], [3.216093, 4.312207, 7.852644], [8.063062, -2.666255, 7.888679], [7.535091, 1.103529, 7.852946], [1.607334, 2.180558, 7.854247], [9.145888, 3.233929, 7.851212], [7.780197, -0.810491, 6.03461], [7.231791, 2.994643, 6.030867], [9.402243, 1.365871, 5.77611], [3.52115, 2.425224, 6.033866], [2.971941, 6.225625, 6.028024], [2.723091, 0.003, 15.789903], [8.034246, 5.389636, 15.789934], [5.375955, -0.014864, 15.789278], [5.370112, 2.703074, 15.536753], [5.379824, 5.415159, 15.786951], [4.043784, 1.358, 17.609461], [6.724467, -1.345949, 17.610977], [4.028018, 6.73847, 17.610337], [6.708788, 4.037137, 17.610005], [4.02922, -1.330357, 17.645662], [5.375943, 2.700533, 0.015937], [5.360332, 5.37458, 0.018685], [2.678718, 0.020177, 0.020105], [8.082689, 5.360969, 0.021751], [5.393561, 0.022237, 0.017352], [6.722997, 4.037163, 1.92611], [4.049662, -1.340134, 1.89284], [4.047673, 1.358492, 1.92978], [6.725776, -1.368783, 1.929965], [4.010053, 6.744637, 1.933914], [8.051085, 5.374945, 3.728437], [5.381409, -0.020101, 3.745618], [8.065967, -2.676334, 3.990914], [5.382772, 5.418731, 3.746096], [2.727174, 0.002815, 3.746664], [5.658129, 0.851405, 13.499352], [5.092363, 4.560382, 13.496836], [1.856854, 0.302965, 13.501464], [4.033986, -1.325235, 13.754026], [8.894618, 5.109513, 13.498522], [4.847507, 6.475526, 11.67869], [6.980655, 4.865262, 11.67869], [3.770992, 0.546634, 11.678977], [5.902105, -1.063552, 11.678689], [8.062337, -2.667317, 11.641152], [4.032328, -1.323608, 9.765979], [8.851968, 5.121217, 9.765639], [5.647115, 0.808447, 9.765737], [5.103907, 4.605098, 9.766308], [1.900299, 0.291732, 9.766477], [5.903288, -1.062693, 7.851432], [5.376626, 2.707526, 7.891241], [4.847788, 6.474814, 7.853082], [6.98255, 4.866596, 7.852526], [3.771427, 0.546892, 7.851938], [5.093071, 4.560441, 6.034923], [1.857918, 0.305479, 6.034648], [4.030311, -1.321555, 5.786997], [8.897173, 5.110132, 6.028088], [5.660106, 0.854121, 6.031196]]}, "relaxed_by_dft_angstrom": {"symbols": ["Rh", "Rh", "Rh", "Rh", "Rh", "Rh", "Rh", "Rh", "Rh", "Rh", "Rh", "Rh", "Rh", "Rh", "Rh", "Rh", "Rh", "Mn", "Rh", "Rh", "Rh", "Rh", "Rh", "Rh", "Rh", "Rh", "Rh", "Rh", "Rh", "Rh", "Rh", "Rh", "Rh", "Rh", "Rh", "Rh", "Rh", "Rh", "Rh", "Rh", "Rh", "Rh", "Rh", "Rh", "Rh", "Rh", "Rh", "Rh", "Rh", "Rh", "Rh", "Rh", "Rh", "Rh", "Rh", "Rh", "Rh", "Rh", "Rh", "Rh", "Rh", "Rh", "Rh", "Rh", "Rh", "Rh", "Rh", "Rh", "Rh", "Rh", "Rh", "Rh", "Rh", "Rh", "Rh", "Rh", "Rh", "Rh", "Rh", "Rh", "Rh", "Rh", "Rh", "Rh", "Rh", "Rh", "Rh", "Rh", "Rh", "Rh", "Rh", "Rh", "Rh", "Rh", "Rh", "Rh", "Rh", "Rh", "Rh", "Rh"], "cell": [[8.060381, -2.686794, 0.0], [2.686794, 8.060381, 0.0], [0.0, 0.0, 19.503282]], "positions": [[8.08875, 2.695068, 15.787739], [2.656062, 2.69808, 15.786776], [2.6861, 5.354817, 15.787349], [8.065595, -2.674453, 15.541041], [8.066307, 0.042649, 15.784188], [9.416367, 4.044792, 17.613156], [4.042239, 4.026921, 17.602113], [6.710617, 1.359402, 17.601839], [1.336623, 1.357966, 17.604394], [1.346906, 4.044136, 17.642652], [0.002315, 0.009116, 0.01404], [8.048138, -0.002365, 0.015297], [8.049478, 2.709729, 0.011726], [2.695613, 2.681823, 0.014137], [2.69425, 5.394546, 0.016192], [1.322903, 1.333989, 1.929013], [1.345316, 4.04311, 1.892009], [9.430418, 4.054224, 1.937152], [4.018205, 4.03697, 1.927278], [6.723256, 1.383009, 1.927248], [2.6556, 2.694273, 3.745867], [2.682895, 5.347858, 3.74837], [5.374225, 2.703887, 3.996438], [8.065085, 0.038486, 3.745461], [8.087703, 2.694342, 3.743427], [2.972556, 6.222614, 13.49981], [7.779917, -0.814464, 13.496598], [7.231511, 2.988945, 13.498808], [9.406045, 1.361083, 13.748465], [3.520734, 2.422533, 13.497185], [7.535281, 1.101097, 11.67961], [1.607989, 2.17799, 11.678299], [9.145661, 3.233273, 11.679005], [3.21711, 4.310475, 11.67914], [5.376807, 2.705044, 11.641705], [9.407405, 1.363391, 9.768287], [3.478957, 2.433495, 9.766424], [2.962824, 6.182195, 9.766325], [7.791484, -0.7692, 9.767313], [7.274628, 2.978397, 9.766875], [3.217538, 4.311595, 7.854746], [8.064943, -2.665668, 7.890373], [7.536023, 1.104405, 7.856513], [1.607709, 2.180869, 7.856893], [9.148915, 3.233074, 7.855178], [7.782505, -0.806363, 6.039757], [7.236811, 2.996576, 6.038518], [9.406591, 1.364205, 5.787052], [3.521447, 2.425276, 6.03455], [2.975627, 6.226804, 6.030894], [2.722405, 0.007463, 15.788129], [8.033844, 5.391886, 15.788667], [5.375963, -0.011859, 15.788687], [5.369264, 2.703226, 15.537148], [5.378432, 5.415468, 15.784958], [4.042442, 1.358615, 17.607684], [6.724028, -1.346482, 17.604753], [4.026149, 6.740871, 17.606167], [6.706841, 4.036204, 17.606008], [4.024463, -1.329158, 17.640299], [5.37477, 2.702551, 0.013608], [5.358467, 5.375212, 0.015787], [2.677796, 0.019837, 0.018153], [8.072819, 5.368956, 0.007808], [5.394408, 0.023319, 0.01383], [6.712305, 4.036479, 1.930748], [4.051547, -1.340666, 1.890534], [4.044986, 1.357927, 1.925675], [6.718953, -1.350767, 1.929602], [4.024854, 6.739481, 1.935009], [8.036131, 5.389414, 3.746855], [5.376819, -0.012667, 3.745546], [8.074033, -2.669076, 4.002047], [5.381162, 5.414244, 3.747557], [2.72439, 4.9e-05, 3.747453], [5.658088, 0.84951, 13.49874], [5.093392, 4.561642, 13.495834], [1.859611, 0.301251, 13.498623], [4.03455, -1.324335, 13.745711], [8.894807, 5.109658, 13.498578], [4.848555, 6.474916, 11.678643], [6.980776, 4.864838, 11.679059], [3.772719, 0.54557, 11.67823], [5.903544, -1.064139, 11.677747], [8.063213, -2.667509, 11.642334], [4.033456, -1.325508, 9.765042], [8.853531, 5.12099, 9.765876], [5.647598, 0.807698, 9.766366], [5.104659, 4.603796, 9.766558], [1.901898, 0.29131, 9.76656], [5.904548, -1.062158, 7.853415], [5.376077, 2.706457, 7.890942], [4.850141, 6.475035, 7.854552], [6.982648, 4.864671, 7.853947], [3.77283, 0.546683, 7.853178], [5.09201, 4.561551, 6.036234], [1.862397, 0.307262, 6.036853], [4.03432, -1.32112, 5.790608], [8.898341, 5.112014, 6.035224], [5.663034, 0.853448, 6.034056]]}}, {"cell": "Σ5(100) twist boundary with one Mn", "site": "in place of one Rh, 0.0 Å from site 4, 12 neighbours at 2.67–2.69 Å and the next at 3.78, +3.7 µB", "energy_from_the_grain_eV": 0.074, "dft_version": "0.2.0", "k_mesh": [4, 4, 2], "energy_eV": -639005.6699813912, "stress_GPa": [[0.8015, 0.0, -0.0], [0.0, 0.8015, -0.0], [-0.0, -0.0, -0.2212]], "total_site_moment_bohr_magnetons": -0.42, "start_made_by": "relaxation in the learned potential PET-OMat", "start_angstrom": {"symbols": ["Rh", "Rh", "Rh", "Rh", "Rh", "Rh", "Rh", "Rh", "Rh", "Rh", "Rh", "Rh", "Rh", "Rh", "Rh", "Rh", "Rh", "Rh", "Rh", "Rh", "Rh", "Rh", "Rh", "Rh", "Rh", "Rh", "Rh", "Rh", "Rh", "Rh", "Rh", "Rh", "Rh", "Rh", "Rh", "Rh", "Rh", "Rh", "Rh", "Rh", "Rh", "Rh", "Rh", "Rh", "Rh", "Rh", "Rh", "Rh", "Rh", "Rh", "Rh", "Rh", "Rh", "Rh", "Rh", "Rh", "Rh", "Rh", "Rh", "Rh", "Mn", "Rh", "Rh", "Rh", "Rh", "Rh", "Rh", "Rh", "Rh", "Rh", "Rh", "Rh", "Rh", "Rh", "Rh", "Rh", "Rh", "Rh", "Rh", "Rh", "Rh", "Rh", "Rh", "Rh", "Rh", "Rh", "Rh", "Rh", "Rh", "Rh", "Rh", "Rh", "Rh", "Rh", "Rh", "Rh", "Rh", "Rh", "Rh", "Rh"], "cell": [[8.060381, -2.686794, 0.0], [2.686794, 8.060381, 0.0], [0.0, 0.0, 19.503282]], "positions": [[8.093075, 2.697837, 15.790984], [2.659829, 2.706755, 15.790984], [2.688323, 5.359724, 15.786804], [8.063245, -2.671292, 15.530723], [8.064581, 0.044868, 15.786804], [9.41858, 4.045165, 17.608176], [4.046542, 4.021594, 17.61735], [6.706363, 1.382997, 17.61735], [1.334325, 1.359427, 17.608176], [1.346261, 4.045693, 17.646932], [0.002864, 0.015502, 0.015311], [8.038749, 0.010497, 0.015311], [8.033461, 2.719105, 0.015311], [2.719442, 2.685486, 0.015311], [2.714155, 5.394095, 0.015311], [1.334325, 1.359427, 1.92573], [1.346261, 4.045693, 1.886973], [9.41858, 4.045165, 1.92573], [4.046542, 4.021594, 1.916556], [6.706363, 1.382997, 1.916556], [2.659829, 2.706755, 3.74292], [2.688323, 5.359724, 3.7471], [5.376452, 2.702296, 3.991643], [8.064581, 0.044868, 3.7471], [8.093075, 2.697837, 3.74292], [2.970314, 6.220957, 13.499026], [7.782588, -0.816365, 13.499026], [7.230493, 2.987455, 13.50179], [9.406642, 1.358899, 13.751054], [3.52241, 2.417137, 13.50179], [7.536577, 1.098362, 11.680268], [1.60883, 2.173745, 11.67975], [9.144074, 3.230846, 11.67975], [3.216328, 4.30623, 11.680268], [5.376452, 2.702296, 11.642908], [9.406642, 1.358899, 9.766952], [3.478986, 2.429884, 9.766952], [2.961018, 6.176939, 9.766952], [7.791885, -0.772348, 9.766952], [7.273918, 2.974708, 9.766952], [3.216328, 4.30623, 7.853638], [8.063245, -2.671292, 7.893943], [7.536577, 1.098362, 7.853638], [1.60883, 2.173745, 7.854156], [9.144074, 3.230846, 7.854156], [7.782588, -0.816365, 6.034878], [7.230493, 2.987455, 6.032114], [9.406642, 1.358899, 5.782852], [3.52241, 2.417137, 6.032114], [2.970314, 6.220957, 6.034878], [2.719024, 0.014167, 15.786804], [8.033879, 5.390425, 15.786804], [5.371994, -0.014327, 15.790984], [5.376452, 2.702296, 15.542263], [5.380911, 5.418919, 15.790984], [4.057153, 1.372386, 17.61735], [6.719321, -1.339831, 17.608176], [4.033582, 6.744423, 17.608176], [6.695749, 4.032205, 17.61735], [4.033055, -1.327895, 17.646932], [5.376452, 2.702296, 0.015311], [5.359642, 5.359305, 0.015311], [2.684654, 0.039999, 0.015311], [8.068251, 5.364593, 0.015311], [5.393261, 0.045286, 0.015311], [6.695749, 4.032205, 1.916556], [4.033055, -1.327895, 1.886973], [4.057153, 1.372386, 1.916556], [6.719321, -1.339831, 1.92573], [4.033582, 6.744423, 1.92573], [8.033879, 5.390425, 3.7471], [5.371994, -0.014327, 3.74292], [8.063245, -2.671292, 4.003183], [5.380911, 5.418919, 3.74292], [2.719024, 0.014167, 3.7471], [5.661611, 0.848255, 13.50179], [5.091294, 4.556336, 13.50179], [1.857792, 0.296159, 13.499026], [4.033055, -1.327895, 13.751054], [8.895113, 5.108432, 13.499026], [4.847902, 6.469918, 11.67975], [6.980387, 4.862419, 11.680268], [3.772518, 0.542172, 11.680268], [5.905002, -1.065326, 11.67975], [8.063245, -2.671292, 11.639961], [4.033055, -1.327895, 9.766952], [8.851095, 5.11773, 9.766952], [5.648864, 0.804831, 9.766952], [5.104041, 4.599761, 9.766952], [1.901808, 0.286862, 9.766952], [5.905002, -1.065326, 7.854156], [5.376452, 2.702296, 7.890997], [4.847902, 6.469918, 7.854156], [6.980387, 4.862419, 7.853638], [3.772518, 0.542172, 7.853638], [5.091294, 4.556336, 6.032114], [1.857792, 0.296159, 6.034878], [4.033055, -1.327895, 5.782852], [8.895113, 5.108432, 6.034878], [5.661611, 0.848255, 6.032114]]}, "relaxed_by_dft_angstrom": {"symbols": ["Rh", "Rh", "Rh", "Rh", "Rh", "Rh", "Rh", "Rh", "Rh", "Rh", "Rh", "Rh", "Rh", "Rh", "Rh", "Rh", "Rh", "Rh", "Rh", "Rh", "Rh", "Rh", "Rh", "Rh", "Rh", "Rh", "Rh", "Rh", "Rh", "Rh", "Rh", "Rh", "Rh", "Rh", "Rh", "Rh", "Rh", "Rh", "Rh", "Rh", "Rh", "Rh", "Rh", "Rh", "Rh", "Rh", "Rh", "Rh", "Rh", "Rh", "Rh", "Rh", "Rh", "Rh", "Rh", "Rh", "Rh", "Rh", "Rh", "Rh", "Mn", "Rh", "Rh", "Rh", "Rh", "Rh", "Rh", "Rh", "Rh", "Rh", "Rh", "Rh", "Rh", "Rh", "Rh", "Rh", "Rh", "Rh", "Rh", "Rh", "Rh", "Rh", "Rh", "Rh", "Rh", "Rh", "Rh", "Rh", "Rh", "Rh", "Rh", "Rh", "Rh", "Rh", "Rh", "Rh", "Rh", "Rh", "Rh", "Rh"], "cell": [[8.060381, -2.686794, 0.0], [2.686794, 8.060381, 0.0], [0.0, 0.0, 19.503282]], "positions": [[8.095513, 2.698889, 15.786336], [2.657391, 2.705703, 15.786336], [2.686641, 5.359254, 15.780396], [8.063245, -2.671292, 15.533777], [8.066263, 0.045338, 15.780396], [9.421455, 4.044933, 17.60477], [4.039385, 4.032444, 17.604384], [6.713519, 1.372148, 17.604384], [1.331449, 1.359659, 17.60477], [1.346261, 4.045693, 17.644068], [0.002864, 0.015502, 0.015311], [8.033336, 0.009434, 0.015311], [8.05057, 2.717651, 0.015311], [2.702334, 2.686941, 0.015311], [2.719568, 5.395158, 0.015311], [1.331449, 1.359659, 1.929135], [1.346261, 4.045693, 1.889837], [9.421455, 4.044933, 1.929135], [4.039385, 4.032444, 1.929521], [6.713519, 1.372148, 1.929521], [2.657391, 2.705703, 3.747569], [2.686641, 5.359254, 3.753508], [5.376452, 2.702296, 3.985513], [8.066263, 0.045338, 3.753508], [8.095513, 2.698889, 3.747569], [2.969254, 6.220661, 13.49584], [7.783649, -0.816069, 13.49584], [7.232025, 2.986597, 13.500314], [9.406642, 1.358899, 13.744131], [3.520879, 2.417994, 13.500314], [7.535639, 1.098716, 11.67856], [1.608216, 2.173933, 11.678025], [9.144688, 3.230659, 11.678025], [3.217265, 4.305875, 11.67856], [5.376452, 2.702296, 11.6453], [9.406642, 1.358899, 9.766952], [3.479819, 2.429969, 9.766952], [2.961713, 6.176625, 9.766952], [7.791191, -0.772034, 9.766952], [7.273085, 2.974623, 9.766952], [3.217265, 4.305875, 7.855345], [8.063245, -2.671292, 7.895061], [7.535639, 1.098716, 7.855345], [1.608216, 2.173933, 7.85588], [9.144688, 3.230659, 7.85588], [7.783649, -0.816069, 6.038065], [7.232025, 2.986597, 6.033591], [9.406642, 1.358899, 5.789774], [3.520879, 2.417994, 6.033591], [2.969254, 6.220661, 6.038065], [2.719494, 0.012485, 15.780396], [8.03341, 5.392107, 15.780396], [5.373045, -0.016765, 15.786336], [5.376452, 2.702296, 15.548392], [5.379859, 5.421356, 15.786336], [4.046304, 1.365228, 17.604384], [6.719089, -1.342707, 17.60477], [4.033815, 6.747298, 17.60477], [6.7066, 4.039363, 17.604384], [4.033055, -1.327895, 17.644068], [5.376452, 2.702296, 0.015311], [5.361097, 5.376414, 0.015311], [2.68359, 0.045412, 0.015311], [8.069314, 5.35918, 0.015311], [5.391807, 0.028178, 0.015311], [6.7066, 4.039363, 1.929521], [4.033055, -1.327895, 1.889837], [4.046304, 1.365228, 1.929521], [6.719089, -1.342707, 1.929135], [4.033815, 6.747298, 1.929135], [8.03341, 5.392107, 3.753508], [5.373045, -0.016765, 3.747569], [8.063245, -2.671292, 4.000128], [5.379859, 5.421356, 3.747569], [2.719494, 0.012485, 3.753508], [5.660753, 0.846723, 13.500314], [5.092151, 4.557868, 13.500314], [1.858087, 0.295098, 13.49584], [4.033055, -1.327895, 13.744131], [8.894817, 5.109493, 13.49584], [4.848089, 6.470532, 11.678025], [6.980032, 4.861483, 11.67856], [3.772872, 0.543109, 11.67856], [5.904815, -1.06594, 11.678025], [8.063245, -2.671292, 11.638844], [4.033055, -1.327895, 9.766952], [8.850781, 5.117034, 9.766952], [5.648779, 0.805663, 9.766952], [5.104125, 4.598929, 9.766952], [1.902122, 0.287557, 9.766952], [5.904815, -1.06594, 7.85588], [5.376452, 2.702296, 7.888605], [4.848089, 6.470532, 7.85588], [6.980032, 4.861483, 7.855345], [3.772872, 0.543109, 7.855345], [5.092151, 4.557868, 6.033591], [1.858087, 0.295098, 6.038065], [4.033055, -1.327895, 5.789774], [8.894817, 5.109493, 6.038065], [5.660753, 0.846723, 6.033591]]}}], "run_times": ["r²SCAN equation of state in the DFT code (1 atoms): 7 s on 16 vCPUs (AMD EPYC).", "vibrations with the learned potential PET-OMat (108 atoms): 112 s on 16 vCPUs (AMD EPYC).", "search for sites, and vibrations, with the learned potential PET-OMat, 4 runs (88 to 108 atoms): 97 to 227 s each on 16 vCPUs (AMD EPYC, Intel Xeon).", "r²SCAN relaxation, 5 runs (88 to 108 atoms): 40 to 388 s each on 16 vCPUs (AMD EPYC).", "r²SCAN relaxation, 10 runs (88 to 108 atoms): 613 to 1,879 s each on 60 vCPUs (AMD EPYC, Intel Xeon).", "search for the boundary's structure with the learned potential PET-OMat, 3 runs (88 to 100 atoms): 59 to 96 s each on 16 vCPUs (AMD EPYC)."]}